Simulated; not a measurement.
{"material": "Y in Ir at 450 K", "family": "solutes at the grain boundaries of liners, plugs and other chip metals", "design": {"metal": "Ir", "solute": "Y", "kelvin": 450}, "subject": "A solute's segregation to high-angle grain boundaries of a metal", "method": "The DFT code: r²SCAN with PAW at 420 eV and Gaussian smearing of 0.2 eV, extrapolated to none, with spin where the host is Co, and a starting spin on solutes that may keep one. One solute lies in a crystal of 96 to 128 atoms, or at one of three high-angle boundaries in a periodic bicrystal of 80 to 112. The learned potential PET-OMat (or PET-MAD, for Ti, and for O and F in Co, Mo and W) picks up to four sites at each, and DFT relaxes them. The boundaries' widths, the harmonic vibrations and the thermal expansion come from such a potential. White and Coghlan's isotherm combines the sites. Each energy is corrected, from DFT's stress, for the strain that the cell would release if the grain could swell or the boundary widen. The boundary's stiffness is the potential's.", "check_against_measurements": {"summary": "No usable free energy of one solute was found measured in any of these metals, so the checks are on others. On fourteen pairs in Cu, Ni, Al, Pt and Nb, the change between two solutes was 0.28 eV off, against 0.46 for predicting no change, and on ten in Fe it was 0.55 against 0.35, mostly since P and S were 1.1 and 0.7 eV too strong, with nearly every large change in the right direction. The measured values were about 0.6 of ours, so the error grows with the strength. Four pairs in hcp metals were checked, which is too few for a verdict. Ca and Y in Mg (−0.37 and −0.25 eV) were near the −0.32 and −0.27 that we derived from single boundaries' profiles (Mouhib 2024, whose own value from the peak is about −0.16, and Robson 2016). Co and Cr in Zr were too strong by 1.2 and 0.5 eV, against tracer diffusion's −0.07 and 0 (Corvalán Moya 2007), and the cause is unchecked. In an as-grown Ru film, which needn't be at equilibrium, one impurity that segregates in our calculation wasn't enriched at the boundaries (Wang and co-workers). Nothing checks the deepest site or the added volume, and the clean boundaries' energies, which the reports print, failed a check against hot metals, by threefold in W and Mo.", "properties": {"free energy of segregation to the boundaries": {"bar": "unchecked", "least_change_taken_as_resolved": "0.7 eV"}}, "failed": {"a clean boundary's energy": "an error in a change of 0.60 in the logarithm, against a bar of 0.30 and 0.50 for predicting no change"}}, "limits": "Three ordered boundaries stand for a polycrystal's. The sites fill independently, so solutes neither attract nor repel one another, beyond their own images 5 to 10 Å away. Whether the solute would dissolve or precipitate isn't tested. A site is set aside if the boundary rebuilds around it and stays so without the solute. In the small cell one grain can slide about 1 Å towards a solute. Such sites are kept, and their number is rough. A solute with no preference comes out near −0.05 eV, since the sites that are counted can make several monolayers. The boundaries in Ti, hcp Co and Au include twins or other boundaries of low energy, since some that are more general rebuild in the potential. r²SCAN in the DFT code gives hcp Co a fault of −75 mJ/m², against a measured 27 (Korner 1983), and magnetises Pd, which is held nonmagnetic here. The causes are unchecked. A solute with spin starts from one state in each cell, and no lower one is sought. In test cells of non-magnetic metals, of which only Cu's had a grain boundary, other starts lowered none by more than 0.13 eV, except Co in Au (0.7 eV). At the twist boundaries of Ti and hcp Co, the k-mesh lacks some of the cell's symmetry along its long axis, which the DFT code may warn of. The effect wasn't measured.", "values": [{"property": "volume that one dissolved atom adds", "value": 8.171, "unit": "Å³"}, {"property": "free energy of segregation to the boundaries", "value": -1.649, "unit": "eV"}, {"property": "segregation energy at the deepest site that was calculated", "value": -2.069, "unit": "eV"}], "free_energy_of_segregation_eV_by_kelvin": {"400": -1.658, "500": -1.641, "600": -1.625, "700": -1.608, "800": -1.591, "900": -1.574}, "report": "Ir is fcc here, with a = 3.844 Å and a bulk modulus of 377 GPa.\nIn the grain, Y (in place of one Ir, 12 neighbours at 2.78 Å and the next at 3.83) changes the volume by +8.17 Å³, or +58% of one Ir atom's. The learned potential PET-OMat relaxed that cell, and r²SCAN relaxed it further.\nThe energy to move one Y from the grain to each site, without vibrations, so that a negative one attracts it. The learned potential PET-OMat picked and first relaxed these sites, and r²SCAN in the DFT code relaxed them further wherever its forces asked for that. A site's number names a place in that clean boundary, and is the same for every solute in this metal. Its count can take in other sites that are nearly alike.\n  Σ5(210) tilt, clean 1.67 J/m² at 0 K:\n    -2.07 eV, counted as 6.1 sites/nm² (in place of one Ir, 0.0 Å from site 3, 12 neighbours at 2.90–2.94 Å and the next at 3.84)\n    -1.72 eV, counted as 12.1 sites/nm² (in place of one Ir, 0.5 Å from site 4, 15 neighbours at 2.76–3.53 Å and the next at 3.80)\n  Σ9(221) tilt, clean 1.33 J/m² at 0 K:\n    -1.15 eV, counted as 9.0 sites/nm² (in place of one Ir, 0.5 Å from site 2, with like sites only 2.72 Å apart, 11 neighbours at 2.59–3.13 Å and the next at 3.42)\n    -0.66 eV, counted as 9.0 sites/nm² (in place of one Ir, 0.4 Å from site 4, with like sites only 2.72 Å apart, 11 neighbours at 2.71–3.08 Å and the next at 3.48)\n    -0.61 eV, counted as 9.0 sites/nm² (in place of one Ir, 0.3 Å from site 3, with like sites only 2.72 Å apart, 13 neighbours at 2.72–3.46 Å and the next at 3.92)\n  Σ5(100) twist, clean 1.35 J/m² at 0 K:\n    -1.49 eV, counted as 5.4 sites/nm² (in place of one Ir, 0.0 Å from site 2, 12 neighbours at 2.83–2.90 Å and the next at 3.80)\nTo the three boundaries together, at 450 K and a quarter of a monolayer, the free energy of segregation is -1.65 eV. It would be -1.69 without the vibrations and thermal expansion, which are the learned potential's, on the structures that it relaxed.", "cells": [{"cell": "clean grain", "k_mesh": [6, 6, 6], "energy_eV": -1290461.7079003535, "stress_GPa": [[-0.1337, -0.0, -0.0], [-0.0, -0.1337, 0.0], [-0.0, 0.0, -0.1337]], "total_site_moment_bohr_magnetons": 0.0, "start_made_by": "the ideal lattice", "start_angstrom": {"symbols": ["Ir", "Ir", "Ir", "Ir", "Ir", "Ir", "Ir", "Ir", "Ir", "Ir", "Ir", "Ir", "Ir", "Ir", "Ir", "Ir", "Ir", "Ir", "Ir", "Ir", "Ir", "Ir", "Ir", "Ir", "Ir", "Ir", "Ir", "Ir", "Ir", "Ir", "Ir", "Ir", "Ir", "Ir", "Ir", "Ir", "Ir", "Ir", "Ir", "Ir", "Ir", "Ir", "Ir", "Ir", "Ir", "Ir", "Ir", "Ir", "Ir", "Ir", "Ir", "Ir", "Ir", "Ir", "Ir", "Ir", "Ir", "Ir", "Ir", "Ir", "Ir", "Ir", "Ir", "Ir", "Ir", "Ir", "Ir", "Ir", "Ir", "Ir", "Ir", "Ir", "Ir", "Ir", "Ir", "Ir", "Ir", "Ir", "Ir", "Ir", "Ir", "Ir", "Ir", "Ir", "Ir", "Ir", "Ir", "Ir", "Ir", "Ir", "Ir", "Ir", "Ir", "Ir", "Ir", "Ir", "Ir", "Ir", "Ir", "Ir", "Ir", "Ir", "Ir", "Ir", "Ir", "Ir", "Ir", "Ir"], "cell": [[11.5329, 0.0, 0.0], [0.0, 11.5329, 0.0], [0.0, 0.0, 11.5329]], "positions": [[0.0, 0.0, 0.0], [0.0, 1.92215, 1.92215], [1.92215, 0.0, 1.92215], [1.92215, 1.92215, 0.0], [0.0, 0.0, 3.8443], [0.0, 1.92215, 5.76645], [1.92215, 0.0, 5.76645], [1.92215, 1.92215, 3.8443], [0.0, 0.0, 7.6886], [0.0, 1.92215, 9.61075], [1.92215, 0.0, 9.61075], [1.92215, 1.92215, 7.6886], [0.0, 3.8443, 0.0], [0.0, 5.76645, 1.92215], [1.92215, 3.8443, 1.92215], [1.92215, 5.76645, 0.0], [0.0, 3.8443, 3.8443], [0.0, 5.76645, 5.76645], [1.92215, 3.8443, 5.76645], [1.92215, 5.76645, 3.8443], [0.0, 3.8443, 7.6886], [0.0, 5.76645, 9.61075], [1.92215, 3.8443, 9.61075], [1.92215, 5.76645, 7.6886], [0.0, 7.6886, 0.0], [0.0, 9.61075, 1.92215], [1.92215, 7.6886, 1.92215], [1.92215, 9.61075, 0.0], [0.0, 7.6886, 3.8443], [0.0, 9.61075, 5.76645], [1.92215, 7.6886, 5.76645], [1.92215, 9.61075, 3.8443], [0.0, 7.6886, 7.6886], [0.0, 9.61075, 9.61075], [1.92215, 7.6886, 9.61075], [1.92215, 9.61075, 7.6886], [3.8443, 0.0, 0.0], [3.8443, 1.92215, 1.92215], [5.76645, 0.0, 1.92215], [5.76645, 1.92215, 0.0], [3.8443, 0.0, 3.8443], [3.8443, 1.92215, 5.76645], [5.76645, 0.0, 5.76645], [5.76645, 1.92215, 3.8443], [3.8443, 0.0, 7.6886], [3.8443, 1.92215, 9.61075], [5.76645, 0.0, 9.61075], [5.76645, 1.92215, 7.6886], [3.8443, 3.8443, 0.0], [3.8443, 5.76645, 1.92215], [5.76645, 3.8443, 1.92215], [5.76645, 5.76645, 0.0], [3.8443, 3.8443, 3.8443], [3.8443, 5.76645, 5.76645], [5.76645, 3.8443, 5.76645], [5.76645, 5.76645, 3.8443], [3.8443, 3.8443, 7.6886], [3.8443, 5.76645, 9.61075], [5.76645, 3.8443, 9.61075], [5.76645, 5.76645, 7.6886], [3.8443, 7.6886, 0.0], [3.8443, 9.61075, 1.92215], [5.76645, 7.6886, 1.92215], [5.76645, 9.61075, 0.0], [3.8443, 7.6886, 3.8443], [3.8443, 9.61075, 5.76645], [5.76645, 7.6886, 5.76645], [5.76645, 9.61075, 3.8443], [3.8443, 7.6886, 7.6886], [3.8443, 9.61075, 9.61075], [5.76645, 7.6886, 9.61075], [5.76645, 9.61075, 7.6886], [7.6886, 0.0, 0.0], [7.6886, 1.92215, 1.92215], [9.61075, 0.0, 1.92215], [9.61075, 1.92215, 0.0], [7.6886, 0.0, 3.8443], [7.6886, 1.92215, 5.76645], [9.61075, 0.0, 5.76645], [9.61075, 1.92215, 3.8443], [7.6886, 0.0, 7.6886], [7.6886, 1.92215, 9.61075], [9.61075, 0.0, 9.61075], [9.61075, 1.92215, 7.6886], [7.6886, 3.8443, 0.0], [7.6886, 5.76645, 1.92215], [9.61075, 3.8443, 1.92215], [9.61075, 5.76645, 0.0], [7.6886, 3.8443, 3.8443], [7.6886, 5.76645, 5.76645], [9.61075, 3.8443, 5.76645], [9.61075, 5.76645, 3.8443], [7.6886, 3.8443, 7.6886], [7.6886, 5.76645, 9.61075], [9.61075, 3.8443, 9.61075], [9.61075, 5.76645, 7.6886], [7.6886, 7.6886, 0.0], [7.6886, 9.61075, 1.92215], [9.61075, 7.6886, 1.92215], [9.61075, 9.61075, 0.0], [7.6886, 7.6886, 3.8443], [7.6886, 9.61075, 5.76645], [9.61075, 7.6886, 5.76645], [9.61075, 9.61075, 3.8443], [7.6886, 7.6886, 7.6886], [7.6886, 9.61075, 9.61075], [9.61075, 7.6886, 9.61075], [9.61075, 9.61075, 7.6886]]}, "relaxed_by_dft_angstrom": {"symbols": ["Ir", "Ir", "Ir", "Ir", "Ir", "Ir", "Ir", "Ir", "Ir", "Ir", "Ir", "Ir", "Ir", "Ir", "Ir", "Ir", "Ir", "Ir", "Ir", "Ir", "Ir", "Ir", "Ir", "Ir", "Ir", "Ir", "Ir", "Ir", "Ir", "Ir", "Ir", "Ir", "Ir", "Ir", "Ir", "Ir", "Ir", "Ir", "Ir", "Ir", "Ir", "Ir", "Ir", "Ir", "Ir", "Ir", "Ir", "Ir", "Ir", "Ir", "Ir", "Ir", "Ir", "Ir", "Ir", "Ir", "Ir", "Ir", "Ir", "Ir", "Ir", "Ir", "Ir", "Ir", "Ir", "Ir", "Ir", "Ir", "Ir", "Ir", "Ir", "Ir", "Ir", "Ir", "Ir", "Ir", "Ir", "Ir", "Ir", "Ir", "Ir", "Ir", "Ir", "Ir", "Ir", "Ir", "Ir", "Ir", "Ir", "Ir", "Ir", "Ir", "Ir", "Ir", "Ir", "Ir", "Ir", "Ir", "Ir", "Ir", "Ir", "Ir", "Ir", "Ir", "Ir", "Ir", "Ir", "Ir"], "cell": [[11.5329, 0.0, 0.0], [0.0, 11.5329, 0.0], [0.0, 0.0, 11.5329]], "positions": [[-0.0, -0.0, -0.0], [-0.0, 1.92215, 1.92215], [1.92215, -0.0, 1.92215], [1.92215, 1.92215, -0.0], [-0.0, -0.0, 3.8443], [-0.0, 1.92215, 5.76645], [1.92215, -0.0, 5.76645], [1.92215, 1.92215, 3.8443], [-0.0, -0.0, 7.6886], [-0.0, 1.92215, 9.61075], [1.92215, -0.0, 9.61075], [1.92215, 1.92215, 7.6886], [-0.0, 3.8443, -0.0], [-0.0, 5.76645, 1.92215], [1.92215, 3.8443, 1.92215], [1.92215, 5.76645, -0.0], [-0.0, 3.8443, 3.8443], [-0.0, 5.76645, 5.76645], [1.92215, 3.8443, 5.76645], [1.92215, 5.76645, 3.8443], [-0.0, 3.8443, 7.6886], [-0.0, 5.76645, 9.61075], [1.92215, 3.8443, 9.61075], [1.92215, 5.76645, 7.6886], [-0.0, 7.6886, -0.0], [-0.0, 9.61075, 1.92215], [1.92215, 7.6886, 1.92215], [1.92215, 9.61075, -0.0], [-0.0, 7.6886, 3.8443], [-0.0, 9.61075, 5.76645], [1.92215, 7.6886, 5.76645], [1.92215, 9.61075, 3.8443], [-0.0, 7.6886, 7.6886], [-0.0, 9.61075, 9.61075], [1.92215, 7.6886, 9.61075], [1.92215, 9.61075, 7.6886], [3.8443, -0.0, -0.0], [3.8443, 1.92215, 1.92215], [5.76645, -0.0, 1.92215], [5.76645, 1.92215, -0.0], [3.8443, -0.0, 3.8443], [3.8443, 1.92215, 5.76645], [5.76645, -0.0, 5.76645], [5.76645, 1.92215, 3.8443], [3.8443, -0.0, 7.6886], [3.8443, 1.92215, 9.61075], [5.76645, -0.0, 9.61075], [5.76645, 1.92215, 7.6886], [3.8443, 3.8443, -0.0], [3.8443, 5.76645, 1.92215], [5.76645, 3.8443, 1.92215], [5.76645, 5.76645, -0.0], [3.8443, 3.8443, 3.8443], [3.8443, 5.76645, 5.76645], [5.76645, 3.8443, 5.76645], [5.76645, 5.76645, 3.8443], [3.8443, 3.8443, 7.6886], [3.8443, 5.76645, 9.61075], [5.76645, 3.8443, 9.61075], [5.76645, 5.76645, 7.6886], [3.8443, 7.6886, -0.0], [3.8443, 9.61075, 1.92215], [5.76645, 7.6886, 1.92215], [5.76645, 9.61075, -0.0], [3.8443, 7.6886, 3.8443], [3.8443, 9.61075, 5.76645], [5.76645, 7.6886, 5.76645], [5.76645, 9.61075, 3.8443], [3.8443, 7.6886, 7.6886], [3.8443, 9.61075, 9.61075], [5.76645, 7.6886, 9.61075], [5.76645, 9.61075, 7.6886], [7.6886, -0.0, -0.0], [7.6886, 1.92215, 1.92215], [9.61075, -0.0, 1.92215], [9.61075, 1.92215, -0.0], [7.6886, -0.0, 3.8443], [7.6886, 1.92215, 5.76645], [9.61075, -0.0, 5.76645], [9.61075, 1.92215, 3.8443], [7.6886, -0.0, 7.6886], [7.6886, 1.92215, 9.61075], [9.61075, -0.0, 9.61075], [9.61075, 1.92215, 7.6886], [7.6886, 3.8443, -0.0], [7.6886, 5.76645, 1.92215], [9.61075, 3.8443, 1.92215], [9.61075, 5.76645, -0.0], [7.6886, 3.8443, 3.8443], [7.6886, 5.76645, 5.76645], [9.61075, 3.8443, 5.76645], [9.61075, 5.76645, 3.8443], [7.6886, 3.8443, 7.6886], [7.6886, 5.76645, 9.61075], [9.61075, 3.8443, 9.61075], [9.61075, 5.76645, 7.6886], [7.6886, 7.6886, -0.0], [7.6886, 9.61075, 1.92215], [9.61075, 7.6886, 1.92215], [9.61075, 9.61075, -0.0], [7.6886, 7.6886, 3.8443], [7.6886, 9.61075, 5.76645], [9.61075, 7.6886, 5.76645], [9.61075, 9.61075, 3.8443], [7.6886, 7.6886, 7.6886], [7.6886, 9.61075, 9.61075], [9.61075, 7.6886, 9.61075], [9.61075, 9.61075, 7.6886]]}}, {"cell": "grain with one Y", "site": "in place of one Ir, 12 neighbours at 2.78 Å and the next at 3.83", "energy_from_the_grain_eV": 0.0, "k_mesh": [6, 6, 6], "energy_eV": -1282373.3513312559, "stress_GPa": [[-2.1439, -0.0, -0.0], [-0.0, -2.1439, 0.0], [-0.0, 0.0, -2.1439]], "total_site_moment_bohr_magnetons": 0.0, "start_made_by": "relaxation in the learned potential PET-OMat", "start_angstrom": {"symbols": ["Y", "Ir", "Ir", "Ir", "Ir", "Ir", "Ir", "Ir", "Ir", "Ir", "Ir", "Ir", "Ir", "Ir", "Ir", "Ir", "Ir", "Ir", "Ir", "Ir", "Ir", "Ir", "Ir", "Ir", "Ir", "Ir", "Ir", "Ir", "Ir", "Ir", "Ir", "Ir", "Ir", "Ir", "Ir", "Ir", "Ir", "Ir", "Ir", "Ir", "Ir", "Ir", "Ir", "Ir", "Ir", "Ir", "Ir", "Ir", "Ir", "Ir", "Ir", "Ir", "Ir", "Ir", "Ir", "Ir", "Ir", "Ir", "Ir", "Ir", "Ir", "Ir", "Ir", "Ir", "Ir", "Ir", "Ir", "Ir", "Ir", "Ir", "Ir", "Ir", "Ir", "Ir", "Ir", "Ir", "Ir", "Ir", "Ir", "Ir", "Ir", "Ir", "Ir", "Ir", "Ir", "Ir", "Ir", "Ir", "Ir", "Ir", "Ir", "Ir", "Ir", "Ir", "Ir", "Ir", "Ir", "Ir", "Ir", "Ir", "Ir", "Ir", "Ir", "Ir", "Ir", "Ir", "Ir", "Ir"], "cell": [[11.5329, 0.0, 0.0], [0.0, 11.5329, 0.0], [0.0, 0.0, 11.5329]], "positions": [[0.001142, 0.002503, 0.005775], [0.001142, 1.972369, 1.975641], [1.971008, 0.002503, 1.975641], [1.971008, 1.972369, 0.005775], [0.001142, 0.002503, 3.832308], [0.001142, 1.926284, 5.772225], [1.924922, 0.002503, 5.772225], [1.924987, 1.926349, 3.855269], [0.001142, 0.002503, 7.712143], [0.001142, 1.972369, 9.568809], [1.971008, 0.002503, 9.568809], [1.924987, 1.926349, 7.689181], [0.001142, 3.829036, 0.005775], [0.001142, 5.768953, 1.929556], [1.924987, 3.851997, 1.929621], [1.924922, 5.768953, 0.005775], [0.001142, 3.873507, 3.876779], [0.001142, 5.768953, 5.772225], [1.93004, 3.846715, 5.772225], [1.93004, 5.768953, 3.849987], [0.001142, 3.873507, 7.667672], [0.001142, 5.768953, 9.614895], [1.924987, 3.851997, 9.61483], [1.93004, 5.768953, 7.694464], [0.001142, 7.708871, 0.005775], [0.001142, 9.565537, 1.975641], [1.924987, 7.685909, 1.929621], [1.971008, 9.565537, 0.005775], [0.001142, 7.6644, 3.876779], [0.001142, 9.611623, 5.772225], [1.93004, 7.691192, 5.772225], [1.924987, 9.611558, 3.855269], [0.001142, 7.6644, 7.667672], [0.001142, 9.565537, 9.568809], [1.924987, 7.685909, 9.61483], [1.924987, 9.611558, 7.689181], [3.827674, 0.002503, 0.005775], [3.850636, 1.926349, 1.929621], [5.767592, 0.002503, 1.929556], [5.767592, 1.926284, 0.005775], [3.872145, 0.002503, 3.876779], [3.845353, 1.931401, 5.772225], [5.767592, 0.002503, 5.772225], [5.767592, 1.931401, 3.849987], [3.872145, 0.002503, 7.667672], [3.850636, 1.926349, 9.61483], [5.767592, 0.002503, 9.614895], [5.767592, 1.931401, 7.694464], [3.872145, 3.873507, 0.005775], [3.845353, 5.768953, 1.934673], [5.767592, 3.846715, 1.934673], [5.767592, 5.768953, 0.005775], [3.845748, 3.847109, 3.850381], [3.847946, 5.768953, 5.772225], [5.767592, 3.849308, 5.772225], [5.767592, 5.768953, 3.85258], [3.845748, 3.847109, 7.694069], [3.845353, 5.768953, 9.609777], [5.767592, 3.846715, 9.609777], [5.767592, 5.768953, 7.691871], [3.872145, 7.6644, 0.005775], [3.850636, 9.611558, 1.929621], [5.767592, 7.691192, 1.934673], [5.767592, 9.611623, 0.005775], [3.845748, 7.690797, 3.850381], [3.845353, 9.606505, 5.772225], [5.767592, 7.688599, 5.772225], [5.767592, 9.606505, 3.849987], [3.845748, 7.690797, 7.694069], [3.850636, 9.611558, 9.61483], [5.767592, 7.691192, 9.609777], [5.767592, 9.606505, 7.694464], [7.707509, 0.002503, 0.005775], [7.684548, 1.926349, 1.929621], [9.564176, 0.002503, 1.975641], [9.564176, 1.972369, 0.005775], [7.663038, 0.002503, 3.876779], [7.68983, 1.931401, 5.772225], [9.610261, 0.002503, 5.772225], [9.610196, 1.926349, 3.855269], [7.663038, 0.002503, 7.667672], [7.684548, 1.926349, 9.61483], [9.564176, 0.002503, 9.568809], [9.610196, 1.926349, 7.689181], [7.663038, 3.873507, 0.005775], [7.68983, 5.768953, 1.934673], [9.610196, 3.851997, 1.929621], [9.610261, 5.768953, 0.005775], [7.689436, 3.847109, 3.850381], [7.687237, 5.768953, 5.772225], [9.605144, 3.846715, 5.772225], [9.605144, 5.768953, 3.849987], [7.689436, 3.847109, 7.694069], [7.68983, 5.768953, 9.609777], [9.610196, 3.851997, 9.61483], [9.605144, 5.768953, 7.694464], [7.663038, 7.6644, 0.005775], [7.684548, 9.611558, 1.929621], [9.610196, 7.685909, 1.929621], [9.564176, 9.565537, 0.005775], [7.689436, 7.690797, 3.850381], [7.68983, 9.606505, 5.772225], [9.605144, 7.691192, 5.772225], [9.610196, 9.611558, 3.855269], [7.689436, 7.690797, 7.694069], [7.684548, 9.611558, 9.61483], [9.610196, 7.685909, 9.61483], [9.610196, 9.611558, 7.689181]]}, "relaxed_by_dft_angstrom": {"symbols": ["Y", "Ir", "Ir", "Ir", "Ir", "Ir", "Ir", "Ir", "Ir", "Ir", "Ir", "Ir", "Ir", "Ir", "Ir", "Ir", "Ir", "Ir", "Ir", "Ir", "Ir", "Ir", "Ir", "Ir", "Ir", "Ir", "Ir", "Ir", "Ir", "Ir", "Ir", "Ir", "Ir", "Ir", "Ir", "Ir", "Ir", "Ir", "Ir", "Ir", "Ir", "Ir", "Ir", "Ir", "Ir", "Ir", "Ir", "Ir", "Ir", "Ir", "Ir", "Ir", "Ir", "Ir", "Ir", "Ir", "Ir", "Ir", "Ir", "Ir", "Ir", "Ir", "Ir", "Ir", "Ir", "Ir", "Ir", "Ir", "Ir", "Ir", "Ir", "Ir", "Ir", "Ir", "Ir", "Ir", "Ir", "Ir", "Ir", "Ir", "Ir", "Ir", "Ir", "Ir", "Ir", "Ir", "Ir", "Ir", "Ir", "Ir", "Ir", "Ir", "Ir", "Ir", "Ir", "Ir", "Ir", "Ir", "Ir", "Ir", "Ir", "Ir", "Ir", "Ir", "Ir", "Ir", "Ir", "Ir"], "cell": [[11.5329, 0.0, 0.0], [0.0, 11.5329, 0.0], [0.0, 0.0, 11.5329]], "positions": [[0.001142, 0.002503, 0.005775], [0.001142, 1.969408, 1.97268], [1.968047, 0.002503, 1.97268], [1.968047, 1.969408, 0.005775], [0.001142, 0.002503, 3.832584], [0.001142, 1.923021, 5.772225], [1.92166, 0.002503, 5.772225], [1.926021, 1.927382, 3.854739], [0.001142, 0.002503, 7.711866], [0.001142, 1.969408, 9.57177], [1.968047, 0.002503, 9.57177], [1.926021, 1.927382, 7.689711], [0.001142, 3.829312, 0.005775], [0.001142, 5.768953, 1.926293], [1.926021, 3.851467, 1.930654], [1.92166, 5.768953, 0.005775], [0.001142, 3.87578, 3.879052], [0.001142, 5.768953, 5.772225], [1.929661, 3.846506, 5.772225], [1.929661, 5.768953, 3.849778], [0.001142, 3.87578, 7.665398], [0.001142, 5.768953, 9.618157], [1.926021, 3.851467, 9.613796], [1.929661, 5.768953, 7.694672], [0.001142, 7.708594, 0.005775], [0.001142, 9.568498, 1.97268], [1.926021, 7.686439, 1.930654], [1.968047, 9.568498, 0.005775], [0.001142, 7.662126, 3.879052], [0.001142, 9.614885, 5.772225], [1.929661, 7.6914, 5.772225], [1.926021, 9.610524, 3.854739], [0.001142, 7.662126, 7.665398], [0.001142, 9.568498, 9.57177], [1.926021, 7.686439, 9.613796], [1.926021, 9.610524, 7.689711], [3.827951, 0.002503, 0.005775], [3.850106, 1.927382, 1.930654], [5.767592, 0.002503, 1.926293], [5.767592, 1.923021, 0.005775], [3.874419, 0.002503, 3.879052], [3.845145, 1.931022, 5.772225], [5.767592, 0.002503, 5.772225], [5.767592, 1.931022, 3.849778], [3.874419, 0.002503, 7.665398], [3.850106, 1.927382, 9.613796], [5.767592, 0.002503, 9.618157], [5.767592, 1.931022, 7.694672], [3.874419, 3.87578, 0.005775], [3.845145, 5.768953, 1.934294], [5.767592, 3.846506, 1.934294], [5.767592, 5.768953, 0.005775], [3.844932, 3.846293, 3.849565], [3.848211, 5.768953, 5.772225], [5.767592, 3.849572, 5.772225], [5.767592, 5.768953, 3.852844], [3.844932, 3.846293, 7.694885], [3.845145, 5.768953, 9.610156], [5.767592, 3.846506, 9.610156], [5.767592, 5.768953, 7.691606], [3.874419, 7.662126, 0.005775], [3.850106, 9.610524, 1.930654], [5.767592, 7.6914, 1.934294], [5.767592, 9.614885, 0.005775], [3.844932, 7.691613, 3.849565], [3.845145, 9.606884, 5.772225], [5.767592, 7.688334, 5.772225], [5.767592, 9.606884, 3.849778], [3.844932, 7.691613, 7.694885], [3.850106, 9.610524, 9.613796], [5.767592, 7.6914, 9.610156], [5.767592, 9.606884, 7.694672], [7.707233, 0.002503, 0.005775], [7.685078, 1.927382, 1.930654], [9.567137, 0.002503, 1.97268], [9.567137, 1.969408, 0.005775], [7.660765, 0.002503, 3.879052], [7.690039, 1.931022, 5.772225], [9.613524, 0.002503, 5.772225], [9.609163, 1.927382, 3.854739], [7.660765, 0.002503, 7.665398], [7.685078, 1.927382, 9.613796], [9.567137, 0.002503, 9.57177], [9.609163, 1.927382, 7.689711], [7.660765, 3.87578, 0.005775], [7.690039, 5.768953, 1.934294], [9.609163, 3.851467, 1.930654], [9.613524, 5.768953, 0.005775], [7.690252, 3.846293, 3.849565], [7.686973, 5.768953, 5.772225], [9.605523, 3.846506, 5.772225], [9.605523, 5.768953, 3.849778], [7.690252, 3.846293, 7.694885], [7.690039, 5.768953, 9.610156], [9.609163, 3.851467, 9.613796], [9.605523, 5.768953, 7.694672], [7.660765, 7.662126, 0.005775], [7.685078, 9.610524, 1.930654], [9.609163, 7.686439, 1.930654], [9.567137, 9.568498, 0.005775], [7.690252, 7.691613, 3.849565], [7.690039, 9.606884, 5.772225], [9.605523, 7.6914, 5.772225], [9.609163, 9.610524, 3.854739], [7.690252, 7.691613, 7.694885], [7.685078, 9.610524, 9.613796], [9.609163, 7.686439, 9.613796], [9.609163, 9.610524, 7.689711]]}}, {"cell": "clean Σ5(210) tilt boundary", "k_mesh": [4, 4, 2], "energy_eV": -1051473.5005912539, "stress_GPa": [[4.3526, 0.0093, -0.1325], [0.0093, 4.9771, -0.5506], [-0.1325, -0.5506, -0.8542]], "total_site_moment_bohr_magnetons": 0.0, "start_made_by": "relaxation in the learned potential PET-OMat", "start_angstrom": {"symbols": ["Ir", "Ir", "Ir", "Ir", "Ir", "Ir", "Ir", "Ir", "Ir", "Ir", "Ir", "Ir", "Ir", "Ir", "Ir", "Ir", "Ir", "Ir", "Ir", "Ir", "Ir", "Ir", "Ir", "Ir", "Ir", "Ir", "Ir", "Ir", "Ir", "Ir", "Ir", "Ir", "Ir", "Ir", "Ir", "Ir", "Ir", "Ir", "Ir", "Ir", "Ir", "Ir", "Ir", "Ir", "Ir", "Ir", "Ir", "Ir", "Ir", "Ir", "Ir", "Ir", "Ir", "Ir", "Ir", "Ir", "Ir", "Ir", "Ir", "Ir", "Ir", "Ir", "Ir", "Ir", "Ir", "Ir", "Ir", "Ir", "Ir", "Ir", "Ir", "Ir", "Ir", "Ir", "Ir", "Ir", "Ir", "Ir", "Ir", "Ir", "Ir", "Ir", "Ir", "Ir", "Ir", "Ir", "Ir", "Ir"], "cell": [[7.6886, 0.0, 0.0], [0.0, 8.596116, 0.0], [1.890114, -0.787977, 19.69206]], "positions": [[5.745089, 3.503248, 15.555771], [5.747424, 0.955729, 16.19717], [3.823644, 2.66085, 17.117439], [3.823365, 0.11737, 18.029207], [5.74536, 1.806899, 18.804414], [9.588914, -0.77176, 19.70333], [1.931605, 1.735617, 0.910186], [3.853599, 3.425146, 1.685393], [3.85332, 0.881667, 2.597161], [1.929541, 2.586787, 3.51743], [1.931875, 0.039269, 4.158829], [3.830864, 1.742707, 14.346239], [5.760221, 3.463011, 13.145209], [1.914911, 0.926556, 12.472252], [3.837182, 2.613787, 11.614304], [3.838353, 0.076797, 10.681749], [1.916332, 1.771258, 9.8573], [3.838612, 3.46572, 9.032851], [3.839782, 0.92873, 8.100296], [5.762053, 2.61596, 7.242348], [1.916743, 0.079505, 6.569391], [3.8461, 1.79981, 5.368361], [7.667239, 7.801306, 15.555771], [7.669574, 5.253787, 16.19717], [5.745794, 6.958908, 17.117439], [5.745515, 4.415428, 18.029207], [7.66751, 6.104957, 18.804414], [3.822464, 3.526299, 19.70333], [3.853755, 6.033675, 0.910186], [5.775749, 7.723204, 1.685393], [5.77547, 5.179725, 2.597161], [3.851691, 6.884845, 3.51743], [3.854025, 4.337327, 4.158829], [5.753014, 6.040765, 14.346239], [7.682371, 7.761069, 13.145209], [3.837061, 5.224614, 12.472252], [5.759332, 6.911845, 11.614304], [5.760503, 4.374855, 10.681749], [3.838482, 6.069316, 9.8573], [5.760762, 7.763778, 9.032851], [5.761932, 5.226788, 8.100296], [7.684203, 6.914018, 7.242348], [3.838893, 4.377563, 6.569391], [5.76825, 6.097868, 5.368361], [1.900789, 3.503248, 15.555771], [1.903124, 0.955729, 16.19717], [7.667944, 2.66085, 17.117439], [7.667665, 0.11737, 18.029207], [1.90106, 1.806899, 18.804414], [5.744614, -0.77176, 19.70333], [5.775905, 1.735617, 0.910186], [7.697899, 3.425146, 1.685393], [7.69762, 0.881667, 2.597161], [5.773841, 2.586787, 3.51743], [5.776175, 0.039269, 4.158829], [7.675164, 1.742707, 14.346239], [1.915921, 3.463011, 13.145209], [5.759211, 0.926556, 12.472252], [7.681482, 2.613787, 11.614304], [7.682653, 0.076797, 10.681749], [5.760632, 1.771258, 9.8573], [7.682912, 3.46572, 9.032851], [7.684082, 0.92873, 8.100296], [1.917753, 2.61596, 7.242348], [5.761043, 0.079505, 6.569391], [7.6904, 1.79981, 5.368361], [3.822939, 7.801306, 15.555771], [3.825274, 5.253787, 16.19717], [1.901494, 6.958908, 17.117439], [1.901215, 4.415428, 18.029207], [3.82321, 6.104957, 18.804414], [7.666764, 3.526299, 19.70333], [7.698055, 6.033675, 0.910186], [1.931449, 7.723204, 1.685393], [1.93117, 5.179725, 2.597161], [7.695991, 6.884845, 3.51743], [7.698325, 4.337327, 4.158829], [1.908714, 6.040765, 14.346239], [3.838071, 7.761069, 13.145209], [7.681361, 5.224614, 12.472252], [1.915032, 6.911845, 11.614304], [1.916203, 4.374855, 10.681749], [7.682782, 6.069316, 9.8573], [1.916462, 7.763778, 9.032851], [1.917632, 5.226788, 8.100296], [3.839903, 6.914018, 7.242348], [7.683193, 4.377563, 6.569391], [1.92395, 6.097868, 5.368361]]}, "relaxed_by_dft_angstrom": {"symbols": ["Ir", "Ir", "Ir", "Ir", "Ir", "Ir", "Ir", "Ir", "Ir", "Ir", "Ir", "Ir", "Ir", "Ir", "Ir", "Ir", "Ir", "Ir", "Ir", "Ir", "Ir", "Ir", "Ir", "Ir", "Ir", "Ir", "Ir", "Ir", "Ir", "Ir", "Ir", "Ir", "Ir", "Ir", "Ir", "Ir", "Ir", "Ir", "Ir", "Ir", "Ir", "Ir", "Ir", "Ir", "Ir", "Ir", "Ir", "Ir", "Ir", "Ir", "Ir", "Ir", "Ir", "Ir", "Ir", "Ir", "Ir", "Ir", "Ir", "Ir", "Ir", "Ir", "Ir", "Ir", "Ir", "Ir", "Ir", "Ir", "Ir", "Ir", "Ir", "Ir", "Ir", "Ir", "Ir", "Ir", "Ir", "Ir", "Ir", "Ir", "Ir", "Ir", "Ir", "Ir", "Ir", "Ir", "Ir", "Ir"], "cell": [[7.6886, 0.0, 0.0], [0.0, 8.596116, 0.0], [1.890114, -0.787977, 19.69206]], "positions": [[5.74507, 3.507151, 15.552543], [5.747005, 0.956034, 16.211395], [3.823816, 2.675228, 17.130633], [3.823173, 0.119091, 18.03017], [5.745044, 1.812595, 18.803664], [9.588914, -0.771759, 19.70333], [1.93192, 1.729922, 0.910936], [3.853791, 3.423425, 1.68443], [3.853148, 0.867288, 2.583967], [1.929959, 2.586482, 3.503205], [1.931894, 0.035366, 4.162057], [3.831095, 1.735178, 14.336162], [5.760134, 3.450643, 13.148311], [1.9144, 0.919624, 12.457436], [3.837119, 2.622709, 11.604818], [3.838188, 0.066675, 10.683471], [1.916332, 1.771258, 9.8573], [3.838776, 3.475842, 9.031129], [3.839846, 0.919807, 8.109782], [5.762564, 2.622892, 7.257164], [1.91683, 0.091873, 6.566289], [3.84587, 1.807338, 5.378438], [7.66722, 7.805209, 15.552543], [7.669155, 5.254092, 16.211395], [5.745966, 6.973286, 17.130633], [5.745323, 4.417149, 18.03017], [7.667194, 6.110653, 18.803664], [3.822464, 3.526299, 19.70333], [3.85407, 6.02798, 0.910936], [5.775941, 7.721483, 1.68443], [5.775298, 5.165346, 2.583967], [3.852109, 6.88454, 3.503205], [3.854044, 4.333424, 4.162057], [5.753245, 6.033236, 14.336162], [7.682284, 7.748701, 13.148311], [3.83655, 5.217682, 12.457436], [5.759269, 6.920767, 11.604818], [5.760338, 4.364733, 10.683471], [3.838482, 6.069316, 9.8573], [5.760926, 7.7739, 9.031129], [5.761996, 5.217865, 8.109782], [7.684714, 6.92095, 7.257164], [3.83898, 4.389931, 6.566289], [5.76802, 6.105396, 5.378438], [1.90077, 3.507151, 15.552543], [1.902705, 0.956034, 16.211395], [7.668116, 2.675228, 17.130633], [7.667473, 0.119091, 18.03017], [1.900744, 1.812595, 18.803664], [5.744614, -0.771759, 19.70333], [5.77622, 1.729922, 0.910936], [7.698091, 3.423425, 1.68443], [7.697448, 0.867288, 2.583967], [5.774259, 2.586482, 3.503205], [5.776194, 0.035366, 4.162057], [7.675395, 1.735178, 14.336162], [1.915834, 3.450643, 13.148311], [5.7587, 0.919624, 12.457436], [7.681419, 2.622709, 11.604818], [7.682488, 0.066675, 10.683471], [5.760632, 1.771258, 9.8573], [7.683076, 3.475842, 9.031129], [7.684146, 0.919807, 8.109782], [1.918264, 2.622892, 7.257164], [5.76113, 0.091873, 6.566289], [7.69017, 1.807338, 5.378438], [3.82292, 7.805209, 15.552543], [3.824855, 5.254092, 16.211395], [1.901666, 6.973286, 17.130633], [1.901023, 4.417149, 18.03017], [3.822894, 6.110653, 18.803664], [7.666764, 3.526299, 19.70333], [7.69837, 6.02798, 0.910936], [1.931641, 7.721483, 1.68443], [1.930998, 5.165346, 2.583967], [7.696409, 6.88454, 3.503205], [7.698344, 4.333424, 4.162057], [1.908945, 6.033236, 14.336162], [3.837984, 7.748701, 13.148311], [7.68085, 5.217682, 12.457436], [1.914969, 6.920767, 11.604818], [1.916038, 4.364733, 10.683471], [7.682782, 6.069316, 9.8573], [1.916626, 7.7739, 9.031129], [1.917696, 5.217865, 8.109782], [3.840414, 6.92095, 7.257164], [7.68328, 4.389931, 6.566289], [1.92372, 6.105396, 5.378438]]}}, {"cell": "Σ5(210) tilt boundary with one Y", "site": "in place of one Ir, 0.0 Å from site 3, 12 neighbours at 2.90–2.94 Å and the next at 3.84", "energy_from_the_grain_eV": -2.069, "k_mesh": [4, 4, 2], "energy_eV": -1043387.1875461086, "stress_GPa": [[2.2208, 0.0092, -0.1521], [0.0092, 2.9238, -0.3242], [-0.1521, -0.3242, -3.9873]], "total_site_moment_bohr_magnetons": 0.0, "start_made_by": "relaxation in the learned potential PET-OMat", "start_angstrom": {"symbols": ["Ir", "Ir", "Ir", "Ir", "Ir", "Ir", "Ir", "Ir", "Ir", "Ir", "Ir", "Ir", "Ir", "Ir", "Ir", "Ir", "Ir", "Ir", "Ir", "Ir", "Ir", "Ir", "Ir", "Ir", "Ir", "Ir", "Ir", "Ir", "Ir", "Ir", "Ir", "Ir", "Ir", "Ir", "Ir", "Ir", "Ir", "Ir", "Ir", "Ir", "Ir", "Ir", "Ir", "Ir", "Ir", "Ir", "Ir", "Ir", "Ir", "Ir", "Ir", "Ir", "Ir", "Ir", "Ir", "Ir", "Ir", "Ir", "Ir", "Ir", "Ir", "Ir", "Ir", "Ir", "Ir", "Ir", "Ir", "Ir", "Ir", "Ir", "Ir", "Ir", "Ir", "Ir", "Ir", "Ir", "Ir", "Ir", "Ir", "Ir", "Ir", "Ir", "Ir", "Ir", "Ir", "Ir", "Ir", "Y"], "cell": [[7.6886, 0.0, 0.0], [0.0, 8.596116, 0.0], [1.890114, -0.787977, 19.69206]], "positions": [[5.744552, 3.51432, 15.553135], [5.752064, 0.960863, 16.208054], [3.824375, 2.676117, 17.122058], [3.824094, 0.125262, 18.027164], [5.748206, 1.818279, 18.789731], [9.592049, -0.760203, 19.691382], [1.93236, 1.741648, 0.899525], [3.850661, 3.436116, 1.664749], [3.858128, 0.885201, 2.577108], [1.930892, 2.667797, 3.485976], [1.931246, 0.108039, 4.14671], [3.831126, 1.739687, 14.352479], [5.759905, 3.438687, 13.161616], [1.914555, 0.907782, 12.474763], [3.838348, 2.610126, 11.632942], [3.833829, 0.061504, 10.706649], [1.915846, 1.765949, 9.881541], [3.836834, 3.470122, 9.066363], [3.840278, 0.917831, 8.128977], [5.762241, 2.576413, 7.317586], [1.91697, 0.133161, 6.58632], [3.831665, 1.823386, 5.383029], [7.668149, 7.809712, 15.553886], [7.670697, 5.258314, 16.205665], [5.744343, 6.979639, 17.12329], [5.747717, 4.426066, 18.013312], [7.667581, 6.11702, 18.781178], [3.822957, 3.517422, 19.655768], [3.84459, 6.036072, 0.876459], [5.776455, 7.758509, 1.621731], [5.775475, 5.183099, 2.539679], [3.891976, 6.916495, 3.398493], [3.919281, 4.333469, 4.14811], [5.751155, 6.038568, 14.350446], [7.686435, 7.742262, 13.160636], [3.836923, 5.207471, 12.498613], [5.758552, 6.905141, 11.645682], [5.760147, 4.35901, 10.710483], [3.831479, 6.056486, 9.907251], [5.760786, 7.790745, 9.103776], [5.761903, 5.219477, 8.162622], [7.653907, 6.935007, 7.372503], [3.905218, 4.359568, 6.588939], [5.76656, 6.087013, 5.378245], [1.902333, 3.513463, 15.552907], [1.899512, 0.960749, 16.20749], [7.668979, 2.681879, 17.12348], [7.6682, 0.127935, 18.014944], [1.898704, 1.818254, 18.789395], [5.742233, -0.760289, 19.691832], [5.776846, 1.746341, 0.879205], [7.702446, 3.436718, 1.663716], [7.693615, 0.886363, 2.577101], [5.773791, 2.554884, 3.459201], [5.776497, 0.028785, 4.164972], [7.674244, 1.736177, 14.340422], [1.914108, 3.434002, 13.163041], [5.757235, 0.907985, 12.494631], [7.679198, 2.609205, 11.632292], [7.685614, 0.061424, 10.705723], [5.760134, 1.764526, 9.904465], [7.684321, 3.470346, 9.064931], [7.683221, 0.917849, 8.127584], [1.917699, 2.680438, 7.294153], [5.760158, 0.062133, 6.576445], [7.70317, 1.82129, 5.380746], [3.823052, 7.815807, 15.557409], [3.825106, 5.261292, 16.210772], [1.904691, 6.979542, 17.123974], [1.900136, 4.427005, 18.014633], [3.823664, 6.120305, 18.798549], [7.666884, 3.538355, 19.688993], [7.708136, 6.03607, 0.876102], [1.931846, 7.727299, 1.702752], [1.93111, 5.148656, 2.555107], [7.657881, 6.916819, 3.396222], [7.629499, 4.330628, 4.14818], [1.909881, 6.039206, 14.346055], [3.831971, 7.741709, 13.162267], [7.679112, 5.207947, 12.498176], [1.914917, 6.913267, 11.62399], [1.915039, 4.342228, 10.738867], [7.688847, 6.057121, 9.906702], [1.916157, 7.761962, 9.031203], [1.917493, 5.18275, 8.152909], [3.869777, 6.935962, 7.374065], [7.617623, 4.361197, 6.588045], [1.923274, 6.085699, 5.377465]]}, "relaxed_by_dft_angstrom": {"symbols": ["Ir", "Ir", "Ir", "Ir", "Ir", "Ir", "Ir", "Ir", "Ir", "Ir", "Ir", "Ir", "Ir", "Ir", "Ir", "Ir", "Ir", "Ir", "Ir", "Ir", "Ir", "Ir", "Ir", "Ir", "Ir", "Ir", "Ir", "Ir", "Ir", "Ir", "Ir", "Ir", "Ir", "Ir", "Ir", "Ir", "Ir", "Ir", "Ir", "Ir", "Ir", "Ir", "Ir", "Ir", "Ir", "Ir", "Ir", "Ir", "Ir", "Ir", "Ir", "Ir", "Ir", "Ir", "Ir", "Ir", "Ir", "Ir", "Ir", "Ir", "Ir", "Ir", "Ir", "Ir", "Ir", "Ir", "Ir", "Ir", "Ir", "Ir", "Ir", "Ir", "Ir", "Ir", "Ir", "Ir", "Ir", "Ir", "Ir", "Ir", "Ir", "Ir", "Ir", "Ir", "Ir", "Ir", "Ir", "Y"], "cell": [[7.6886, 0.0, 0.0], [0.0, 8.596116, 0.0], [1.890114, -0.787977, 19.69206]], "positions": [[5.743451, 3.512735, 15.553714], [5.752236, 0.960377, 16.208638], [3.822417, 2.676255, 17.119901], [3.822192, 0.126721, 18.026402], [5.746037, 1.821584, 18.791491], [9.592485, -0.757158, 19.693838], [1.930823, 1.747267, 0.896624], [3.847501, 3.440392, 1.667012], [3.858101, 0.891141, 2.574533], [1.928483, 2.669546, 3.481149], [1.929999, 0.122254, 4.148791], [3.832379, 1.735806, 14.352146], [5.761796, 3.439588, 13.161604], [1.915621, 0.90845, 12.47708], [3.838996, 2.61005, 11.632994], [3.833035, 0.058587, 10.705725], [1.917546, 1.76285, 9.885845], [3.836917, 3.463956, 9.065536], [3.842681, 0.916098, 8.130208], [5.763552, 2.57838, 7.318543], [1.91817, 0.129217, 6.581899], [3.83416, 1.816627, 5.379488], [7.667269, 7.806209, 15.555382], [7.668095, 5.257838, 16.205434], [5.741146, 6.981448, 17.127764], [5.746553, 4.427071, 18.014119], [7.6654, 6.117505, 18.784383], [3.822089, 3.524637, 19.6549], [3.844239, 6.038986, 0.878916], [5.774613, 7.761569, 1.623113], [5.773876, 5.194285, 2.552258], [3.892514, 6.925537, 3.399979], [3.916788, 4.326099, 4.152143], [5.753036, 6.037786, 14.344812], [7.68754, 7.740728, 13.159304], [3.838636, 5.204815, 12.495051], [5.760086, 6.903635, 11.639749], [5.761601, 4.357431, 10.706006], [3.834172, 6.053424, 9.902684], [5.762002, 7.782902, 9.100266], [5.763308, 5.220936, 8.154901], [7.654842, 6.93566, 7.368005], [3.904199, 4.341035, 6.588999], [5.768861, 6.092295, 5.376323], [1.899732, 3.509221, 15.555186], [1.896429, 0.959365, 16.208038], [7.66745, 2.684346, 17.126052], [7.666564, 0.131512, 18.014966], [1.897664, 1.822061, 18.791867], [5.739183, -0.757165, 19.694598], [5.774881, 1.75016, 0.87695], [7.702057, 3.440538, 1.666477], [7.69024, 0.890985, 2.574363], [5.773481, 2.56137, 3.457186], [5.774477, 0.039927, 4.164669], [7.675106, 1.731858, 14.343996], [1.916508, 3.437706, 13.1643], [5.759048, 0.906193, 12.496365], [7.681432, 2.609128, 11.632827], [7.689334, 0.058887, 10.703999], [5.761426, 1.761021, 9.903629], [7.687088, 3.464181, 9.065407], [7.683463, 0.916438, 8.129813], [1.918988, 2.674431, 7.291372], [5.76239, 0.063623, 6.575392], [7.702822, 1.817624, 5.380517], [3.821366, 7.814179, 15.558176], [3.824248, 5.260632, 16.208778], [1.905028, 6.980551, 17.128276], [1.898116, 4.429317, 18.01803], [3.822863, 6.121486, 18.803777], [7.665481, 3.542747, 19.694928], [7.706089, 6.03938, 0.879074], [1.930539, 7.72802, 1.706642], [1.929974, 5.157039, 2.575912], [7.654846, 6.926334, 3.399147], [7.630217, 4.325384, 4.151586], [1.909982, 6.034763, 14.349779], [3.834931, 7.739418, 13.161877], [7.680519, 5.204866, 12.496372], [1.916204, 6.912587, 11.620479], [1.916559, 4.34192, 10.739033], [7.689194, 6.053852, 9.902663], [1.917734, 7.752389, 9.029519], [1.918469, 5.184288, 8.133794], [3.871815, 6.935999, 7.369454], [7.62296, 4.341538, 6.588514], [1.924517, 6.083283, 5.364306]]}}, {"cell": "Σ5(210) tilt boundary with one Y", "site": "in place of one Ir, 0.5 Å from site 4, 15 neighbours at 2.76–3.53 Å and the next at 3.80", "energy_from_the_grain_eV": -1.724, "k_mesh": [4, 4, 2], "energy_eV": -1043386.9090171844, "stress_GPa": [[1.8774, 0.0252, -0.1389], [0.0252, 1.7285, 0.5275], [-0.1389, 0.5275, -1.9893]], "total_site_moment_bohr_magnetons": 0.0, "start_made_by": "relaxation in the learned potential PET-OMat", "start_angstrom": {"symbols": ["Ir", "Ir", "Ir", "Ir", "Ir", "Ir", "Ir", "Ir", "Ir", "Ir", "Ir", "Ir", "Ir", "Ir", "Ir", "Ir", "Ir", "Ir", "Ir", "Ir", "Ir", "Ir", "Ir", "Ir", "Ir", "Ir", "Ir", "Ir", "Ir", "Ir", "Ir", "Ir", "Ir", "Ir", "Ir", "Ir", "Ir", "Ir", "Ir", "Ir", "Ir", "Ir", "Ir", "Ir", "Ir", "Y", "Ir", "Ir", "Ir", "Ir", "Ir", "Ir", "Ir", "Ir", "Ir", "Ir", "Ir", "Ir", "Ir", "Ir", "Ir", "Ir", "Ir", "Ir", "Ir", "Ir", "Ir", "Ir", "Ir", "Ir", "Ir", "Ir", "Ir", "Ir", "Ir", "Ir", "Ir", "Ir", "Ir", "Ir", "Ir", "Ir", "Ir", "Ir", "Ir", "Ir", "Ir", "Ir"], "cell": [[7.6886, 0.0, 0.0], [0.0, 8.596116, 0.0], [1.890114, -0.787977, 19.69206]], "positions": [[5.749248, 3.416584, 15.578402], [5.747339, 0.87603, 16.217347], [3.807384, 2.599179, 17.144778], [3.821251, 0.011777, 18.02405], [5.74832, 1.712719, 18.801448], [9.591116, -0.855072, 19.696902], [1.934372, 1.641296, 0.915369], [3.856552, 3.333526, 1.691809], [3.855782, 0.799212, 2.610997], [1.934008, 2.519964, 3.522608], [1.930813, -0.044699, 4.177503], [3.993487, 1.902544, 14.214576], [5.756215, 3.610851, 13.117432], [1.911854, 1.030215, 12.480995], [3.826706, 2.734611, 11.587923], [3.823236, 0.172208, 10.681548], [1.913369, 1.885337, 9.845404], [3.840152, 3.586115, 9.019826], [3.837745, 1.016954, 8.107228], [5.761058, 2.712323, 7.255324], [1.914203, 0.194422, 6.572542], [3.841487, 1.825147, 5.428589], [7.517566, 7.586512, 15.576442], [7.645476, 5.146862, 16.271612], [5.748964, 6.884153, 17.276005], [5.748161, 4.327872, 18.057964], [7.693391, 5.997592, 18.846398], [3.823182, 3.424925, 19.72869], [3.856984, 5.935386, 0.938029], [5.776586, 7.638025, 1.698595], [5.773563, 5.088097, 2.605916], [3.853581, 6.819032, 3.524645], [3.857, 4.2446, 4.178566], [5.751524, 5.939142, 14.325004], [7.692954, 7.911558, 13.193981], [3.823671, 5.334758, 12.45479], [5.756507, 7.030144, 11.621251], [5.757155, 4.482406, 10.668746], [3.834639, 6.179922, 9.871987], [5.757971, 7.884058, 9.036943], [5.759852, 5.319505, 8.106448], [7.681838, 7.010285, 7.263517], [3.834906, 4.500481, 6.569272], [5.763666, 6.127074, 5.422433], [1.904085, 3.567963, 15.561735], [1.907659, 0.787532, 15.751623], [7.689709, 2.597154, 17.142924], [7.674294, 0.011456, 18.024553], [1.903495, 1.701123, 18.797436], [5.74665, -0.85764, 19.761713], [5.779434, 1.641555, 0.915426], [7.70056, 3.33529, 1.712968], [7.700157, 0.79167, 2.588025], [5.774479, 2.520199, 3.523029], [5.783749, -0.043324, 4.178216], [7.512055, 1.900985, 14.218672], [1.912673, 3.561795, 13.167015], [5.755801, 1.000156, 12.399963], [7.68646, 2.734613, 11.588986], [7.691277, 0.172666, 10.681047], [5.757543, 1.87576, 9.851766], [7.675998, 3.585095, 9.021175], [7.680996, 1.016874, 8.107275], [1.914889, 2.712003, 7.259417], [5.758329, 0.191723, 6.574013], [7.686282, 1.819662, 5.419774], [3.980797, 7.582996, 15.577289], [3.852776, 5.144831, 16.271376], [1.904586, 6.853887, 17.135374], [1.902822, 4.272924, 18.074234], [3.802423, 5.997552, 18.845696], [7.670569, 3.424815, 19.728559], [7.700993, 5.934474, 0.953131], [1.936172, 7.637791, 1.698187], [1.937984, 5.087471, 2.605068], [7.698796, 6.819625, 3.518197], [7.701837, 4.246535, 4.174678], [1.90652, 6.149572, 14.356076], [3.820112, 7.911521, 13.194637], [7.688028, 5.334834, 12.454799], [1.912378, 7.044149, 11.609588], [1.913209, 4.474659, 10.686705], [7.680619, 6.179834, 9.871883], [1.913963, 7.878198, 9.026144], [1.914757, 5.313075, 8.118207], [3.838377, 7.010411, 7.264027], [7.682174, 4.501201, 6.567535], [1.919589, 6.127621, 5.427767]]}, "relaxed_by_dft_angstrom": {"symbols": ["Ir", "Ir", "Ir", "Ir", "Ir", "Ir", "Ir", "Ir", "Ir", "Ir", "Ir", "Ir", "Ir", "Ir", "Ir", "Ir", "Ir", "Ir", "Ir", "Ir", "Ir", "Ir", "Ir", "Ir", "Ir", "Ir", "Ir", "Ir", "Ir", "Ir", "Ir", "Ir", "Ir", "Ir", "Ir", "Ir", "Ir", "Ir", "Ir", "Ir", "Ir", "Ir", "Ir", "Ir", "Ir", "Y", "Ir", "Ir", "Ir", "Ir", "Ir", "Ir", "Ir", "Ir", "Ir", "Ir", "Ir", "Ir", "Ir", "Ir", "Ir", "Ir", "Ir", "Ir", "Ir", "Ir", "Ir", "Ir", "Ir", "Ir", "Ir", "Ir", "Ir", "Ir", "Ir", "Ir", "Ir", "Ir", "Ir", "Ir", "Ir", "Ir", "Ir", "Ir", "Ir", "Ir", "Ir", "Ir"], "cell": [[7.6886, 0.0, 0.0], [0.0, 8.596116, 0.0], [1.890114, -0.787977, 19.69206]], "positions": [[5.749176, 3.40606, 15.585084], [5.747959, 0.860262, 16.213346], [3.811386, 2.579961, 17.140674], [3.82118, -0.003504, 18.019521], [5.747054, 1.700735, 18.80005], [9.590763, -0.86265, 19.695114], [1.931883, 1.629436, 0.907135], [3.855815, 3.317773, 1.683992], [3.854812, 0.794135, 2.608089], [1.935291, 2.511981, 3.524061], [1.932662, -0.056662, 4.177692], [3.991609, 1.930454, 14.217067], [5.75658, 3.62076, 13.111653], [1.912542, 1.040665, 12.478337], [3.830586, 2.747237, 11.590754], [3.828762, 0.187613, 10.680767], [1.914775, 1.900835, 9.846865], [3.840158, 3.597647, 9.018068], [3.839237, 1.03248, 8.098831], [5.760508, 2.724335, 7.256575], [1.912575, 0.209543, 6.571552], [3.844047, 1.830882, 5.439739], [7.528174, 7.559091, 15.574216], [7.64433, 5.130985, 16.263334], [5.748203, 6.874837, 17.266675], [5.747644, 4.323006, 18.055373], [7.690394, 5.981301, 18.840659], [3.82306, 3.415043, 19.730935], [3.856216, 5.920689, 0.940513], [5.777645, 7.625501, 1.69487], [5.775147, 5.081663, 2.608911], [3.85271, 6.810345, 3.529762], [3.856994, 4.233547, 4.180348], [5.752258, 5.940807, 14.329999], [7.695412, 7.927287, 13.197559], [3.819835, 5.346023, 12.45803], [5.756787, 7.039612, 11.634818], [5.757929, 4.502431, 10.666036], [3.83487, 6.192694, 9.8736], [5.758118, 7.894644, 9.033562], [5.760242, 5.335045, 8.102939], [7.683851, 7.021999, 7.263804], [3.836685, 4.510105, 6.568486], [5.763771, 6.138052, 5.430648], [1.903271, 3.554908, 15.565227], [1.907149, 0.783065, 15.737167], [7.685128, 2.578762, 17.139208], [7.67332, -0.003048, 18.019311], [1.903116, 1.686431, 18.794572], [5.746489, -0.876044, 19.762819], [5.780432, 1.628804, 0.906464], [7.699473, 3.323834, 1.718939], [7.699997, 0.784299, 2.587641], [5.772506, 2.511866, 3.523921], [5.780904, -0.054599, 4.17754], [7.514754, 1.930945, 14.222034], [1.913188, 3.578996, 13.163079], [5.756944, 1.013217, 12.417664], [7.683135, 2.746926, 11.590674], [7.687374, 0.188384, 10.680505], [5.757501, 1.88758, 9.855055], [7.677401, 3.596477, 9.020447], [7.680189, 1.033099, 8.102544], [1.915521, 2.723818, 7.258826], [5.760948, 0.201053, 6.57301], [7.684544, 1.830919, 5.437316], [3.969377, 7.556611, 15.574701], [3.852318, 5.129851, 16.262293], [1.903462, 6.841173, 17.146788], [1.902898, 4.252538, 18.070214], [3.804387, 5.981449, 18.840267], [7.669669, 3.414484, 19.731083], [7.700281, 5.91983, 0.947063], [1.933639, 7.625587, 1.69442], [1.935635, 5.081262, 2.608628], [7.698387, 6.810266, 3.518404], [7.701149, 4.233996, 4.178879], [1.907374, 6.129, 14.372441], [3.819942, 7.9274, 13.197782], [7.69304, 5.346332, 12.458865], [1.912983, 7.063416, 11.603348], [1.913884, 4.49037, 10.682881], [7.681308, 6.192328, 9.874363], [1.914867, 7.892511, 9.02829], [1.914949, 5.329167, 8.111176], [3.836599, 7.020392, 7.263796], [7.681243, 4.513018, 6.567025], [1.920579, 6.140563, 5.439033]]}}, {"cell": "clean Σ9(221) tilt boundary", "k_mesh": [4, 4, 2], "energy_eV": -1147066.0286513057, "stress_GPa": [[1.8334, -0.0, -0.0], [-0.0, 0.2645, -0.0], [-0.0, -0.0, -0.5815]], "total_site_moment_bohr_magnetons": 0.0, "start_made_by": "relaxation in the learned potential PET-OMat", "start_angstrom": {"symbols": ["Ir", "Ir", "Ir", "Ir", "Ir", "Ir", "Ir", "Ir", "Ir", "Ir", "Ir", "Ir", "Ir", "Ir", "Ir", "Ir", "Ir", "Ir", "Ir", "Ir", "Ir", "Ir", "Ir", "Ir", "Ir", "Ir", "Ir", "Ir", "Ir", "Ir", "Ir", "Ir", "Ir", "Ir", "Ir", "Ir", "Ir", "Ir", "Ir", "Ir", "Ir", "Ir", "Ir", "Ir", "Ir", "Ir", "Ir", "Ir", "Ir", "Ir", "Ir", "Ir", "Ir", "Ir", "Ir", "Ir", "Ir", "Ir", "Ir", "Ir", "Ir", "Ir", "Ir", "Ir", "Ir", "Ir", "Ir", "Ir", "Ir", "Ir", "Ir", "Ir", "Ir", "Ir", "Ir", "Ir", "Ir", "Ir", "Ir", "Ir", "Ir", "Ir", "Ir", "Ir", "Ir", "Ir", "Ir", "Ir", "Ir", "Ir", "Ir", "Ir", "Ir", "Ir", "Ir", "Ir"], "cell": [[8.154992, 0.0, -0.0], [-0.0, 8.154992, -0.0], [0.0, 0.0, 21.099792]], "positions": [[0.678684, 7.547526, 16.382604], [2.037849, 1.568102, 17.001145], [0.678684, 3.905621, 17.550378], [2.037849, 6.122814, 18.220064], [0.678684, 0.233562, 18.90288], [2.037849, 2.520916, 19.515899], [0.678684, 4.768518, 20.141892], [2.037849, 7.015633, 20.797578], [0.678684, 1.164961, 0.329285], [2.037849, 3.412075, 0.98497], [0.678684, 5.659678, 1.610963], [2.037849, 7.947032, 2.223982], [0.678684, 2.05778, 2.906798], [2.037849, 4.274973, 3.576485], [0.678684, 6.612492, 4.125717], [2.037849, 0.633068, 4.744258], [2.037849, 3.47003, 15.294155], [0.678684, 5.645598, 14.675613], [2.037849, 7.983117, 14.126381], [0.678684, 2.045318, 13.456694], [2.037849, 4.311058, 12.773879], [0.678684, 6.598411, 12.160859], [2.037849, 0.691023, 11.534866], [0.678684, 2.938137, 10.879181], [2.037849, 5.242457, 10.247682], [0.678684, 7.489571, 9.591996], [2.037849, 1.582182, 8.966003], [0.678684, 3.869536, 8.352984], [2.037849, 6.135276, 7.670168], [0.678684, 0.197477, 7.000481], [2.037849, 2.534996, 6.451249], [0.678684, 4.710563, 5.832708], [3.397014, 7.547526, 16.382604], [4.75618, 1.568102, 17.001145], [3.397014, 3.905621, 17.550378], [4.75618, 6.122814, 18.220064], [3.397014, 0.233562, 18.90288], [4.75618, 2.520916, 19.515899], [3.397014, 4.768518, 20.141892], [4.75618, 7.015633, 20.797578], [3.397014, 1.164961, 0.329285], [4.75618, 3.412075, 0.98497], [3.397014, 5.659678, 1.610963], [4.75618, 7.947032, 2.223982], [3.397014, 2.05778, 2.906798], [4.75618, 4.274973, 3.576485], [3.397014, 6.612492, 4.125717], [4.75618, 0.633068, 4.744258], [4.75618, 3.47003, 15.294155], [3.397014, 5.645598, 14.675613], [4.75618, 7.983117, 14.126381], [3.397014, 2.045318, 13.456694], [4.75618, 4.311058, 12.773879], [3.397014, 6.598411, 12.160859], [4.75618, 0.691023, 11.534866], [3.397014, 2.938137, 10.879181], [4.75618, 5.242457, 10.247682], [3.397014, 7.489571, 9.591996], [4.75618, 1.582182, 8.966003], [3.397014, 3.869536, 8.352984], [4.75618, 6.135276, 7.670168], [3.397014, 0.197477, 7.000481], [4.75618, 2.534996, 6.451249], [3.397014, 4.710563, 5.832708], [6.115345, 7.547526, 16.382604], [7.47451, 1.568102, 17.001145], [6.115345, 3.905621, 17.550378], [7.47451, 6.122814, 18.220064], [6.115345, 0.233562, 18.90288], [7.47451, 2.520916, 19.515899], [6.115345, 4.768518, 20.141892], [7.47451, 7.015633, 20.797578], [6.115345, 1.164961, 0.329285], [7.47451, 3.412075, 0.98497], [6.115345, 5.659678, 1.610963], [7.47451, 7.947032, 2.223982], [6.115345, 2.05778, 2.906798], [7.47451, 4.274973, 3.576485], [6.115345, 6.612492, 4.125717], [7.47451, 0.633068, 4.744258], [7.47451, 3.47003, 15.294155], [6.115345, 5.645598, 14.675613], [7.47451, 7.983117, 14.126381], [6.115345, 2.045318, 13.456694], [7.47451, 4.311058, 12.773879], [6.115345, 6.598411, 12.160859], [7.47451, 0.691023, 11.534866], [6.115345, 2.938137, 10.879181], [7.47451, 5.242457, 10.247682], [6.115345, 7.489571, 9.591996], [7.47451, 1.582182, 8.966003], [6.115345, 3.869536, 8.352984], [7.47451, 6.135276, 7.670168], [6.115345, 0.197477, 7.000481], [7.47451, 2.534996, 6.451249], [6.115345, 4.710563, 5.832708]]}, "relaxed_by_dft_angstrom": {"symbols": ["Ir", "Ir", "Ir", "Ir", "Ir", "Ir", "Ir", "Ir", "Ir", "Ir", "Ir", "Ir", "Ir", "Ir", "Ir", "Ir", "Ir", "Ir", "Ir", "Ir", "Ir", "Ir", "Ir", "Ir", "Ir", "Ir", "Ir", "Ir", "Ir", "Ir", "Ir", "Ir", "Ir", "Ir", "Ir", "Ir", "Ir", "Ir", "Ir", "Ir", "Ir", "Ir", "Ir", "Ir", "Ir", "Ir", "Ir", "Ir", "Ir", "Ir", "Ir", "Ir", "Ir", "Ir", "Ir", "Ir", "Ir", "Ir", "Ir", "Ir", "Ir", "Ir", "Ir", "Ir", "Ir", "Ir", "Ir", "Ir", "Ir", "Ir", "Ir", "Ir", "Ir", "Ir", "Ir", "Ir", "Ir", "Ir", "Ir", "Ir", "Ir", "Ir", "Ir", "Ir", "Ir", "Ir", "Ir", "Ir", "Ir", "Ir", "Ir", "Ir", "Ir", "Ir", "Ir", "Ir"], "cell": [[8.154992, 0.0, 0.0], [0.0, 8.154992, 0.0], [0.0, 0.0, 21.099792]], "positions": [[0.678684, 7.545888, 16.38492], [2.037849, 1.570684, 17.001406], [0.678684, 3.912919, 17.555837], [2.037849, 6.133328, 18.237597], [0.678684, 0.245421, 18.905398], [2.037849, 2.519576, 19.513213], [0.678684, 4.77002, 20.144828], [2.037849, 7.016906, 20.796733], [0.678684, 1.163688, 0.330129], [2.037849, 3.410573, 0.982035], [0.678684, 5.661018, 1.613649], [2.037849, 7.935173, 2.221464], [0.678684, 2.047265, 2.889265], [2.037849, 4.267675, 3.571025], [0.678684, 6.609909, 4.125457], [2.037849, 0.634706, 4.741943], [2.037849, 3.468392, 15.291839], [0.678684, 5.64818, 14.675353], [2.037849, 7.990415, 14.120921], [0.678684, 2.055832, 13.439161], [2.037849, 4.322917, 12.77136], [0.678684, 6.597072, 12.163545], [2.037849, 0.692524, 11.531931], [0.678684, 2.93941, 10.880025], [2.037849, 5.241184, 10.246837], [0.678684, 7.488069, 9.594932], [2.037849, 1.583522, 8.963317], [0.678684, 3.857677, 8.355502], [2.037849, 6.124761, 7.687701], [0.678684, 0.190179, 7.005941], [2.037849, 2.532413, 6.45151], [0.678684, 4.712202, 5.835024], [3.397014, 7.545888, 16.38492], [4.75618, 1.570684, 17.001406], [3.397014, 3.912919, 17.555837], [4.75618, 6.133328, 18.237597], [3.397014, 0.245421, 18.905398], [4.75618, 2.519576, 19.513213], [3.397014, 4.77002, 20.144828], [4.75618, 7.016906, 20.796733], [3.397014, 1.163688, 0.330129], [4.75618, 3.410573, 0.982035], [3.397014, 5.661018, 1.613649], [4.75618, 7.935173, 2.221464], [3.397014, 2.047265, 2.889265], [4.75618, 4.267675, 3.571025], [3.397014, 6.609909, 4.125457], [4.75618, 0.634706, 4.741943], [4.75618, 3.468392, 15.291839], [3.397014, 5.64818, 14.675353], [4.75618, 7.990415, 14.120921], [3.397014, 2.055832, 13.439161], [4.75618, 4.322917, 12.77136], [3.397014, 6.597072, 12.163545], [4.75618, 0.692524, 11.531931], [3.397014, 2.93941, 10.880025], [4.75618, 5.241184, 10.246837], [3.397014, 7.488069, 9.594932], [4.75618, 1.583522, 8.963317], [3.397014, 3.857677, 8.355502], [4.75618, 6.124761, 7.687701], [3.397014, 0.190179, 7.005941], [4.75618, 2.532413, 6.45151], [3.397014, 4.712202, 5.835024], [6.115345, 7.545888, 16.38492], [7.47451, 1.570684, 17.001406], [6.115345, 3.912919, 17.555837], [7.47451, 6.133328, 18.237597], [6.115345, 0.245421, 18.905398], [7.47451, 2.519576, 19.513213], [6.115345, 4.77002, 20.144828], [7.47451, 7.016906, 20.796733], [6.115345, 1.163688, 0.330129], [7.47451, 3.410573, 0.982035], [6.115345, 5.661018, 1.613649], [7.47451, 7.935173, 2.221464], [6.115345, 2.047265, 2.889265], [7.47451, 4.267675, 3.571025], [6.115345, 6.609909, 4.125457], [7.47451, 0.634706, 4.741943], [7.47451, 3.468392, 15.291839], [6.115345, 5.64818, 14.675353], [7.47451, 7.990415, 14.120921], [6.115345, 2.055832, 13.439161], [7.47451, 4.322917, 12.77136], [6.115345, 6.597072, 12.163545], [7.47451, 0.692524, 11.531931], [6.115345, 2.93941, 10.880025], [7.47451, 5.241184, 10.246837], [6.115345, 7.488069, 9.594932], [7.47451, 1.583522, 8.963317], [6.115345, 3.857677, 8.355502], [7.47451, 6.124761, 7.687701], [6.115345, 0.190179, 7.005941], [7.47451, 2.532413, 6.45151], [6.115345, 4.712202, 5.835024]]}}, {"cell": "Σ9(221) tilt boundary with one Y", "site": "in place of one Ir, 0.5 Å from site 2, with like sites only 2.72 Å apart, 11 neighbours at 2.59–3.13 Å and the next at 3.42", "energy_from_the_grain_eV": -1.147, "k_mesh": [4, 4, 2], "energy_eV": -1138978.8387132094, "stress_GPa": [[0.2102, -0.0, -0.0], [-0.0, -2.215, -0.6477], [-0.0, -0.6477, -2.5179]], "total_site_moment_bohr_magnetons": 0.0, "start_made_by": "relaxation in the learned potential PET-OMat", "start_angstrom": {"symbols": ["Ir", "Ir", "Ir", "Ir", "Ir", "Ir", "Ir", "Ir", "Ir", "Ir", "Ir", "Ir", "Ir", "Ir", "Ir", "Ir", "Ir", "Ir", "Ir", "Ir", "Ir", "Ir", "Ir", "Ir", "Ir", "Ir", "Ir", "Ir", "Ir", "Ir", "Ir", "Ir", "Ir", "Ir", "Ir", "Ir", "Ir", "Ir", "Ir", "Ir", "Ir", "Ir", "Ir", "Ir", "Ir", "Ir", "Ir", "Ir", "Ir", "Ir", "Ir", "Ir", "Ir", "Ir", "Ir", "Ir", "Ir", "Ir", "Ir", "Ir", "Ir", "Ir", "Ir", "Ir", "Ir", "Ir", "Ir", "Ir", "Ir", "Ir", "Ir", "Ir", "Ir", "Ir", "Ir", "Ir", "Ir", "Ir", "Ir", "Ir", "Ir", "Y", "Ir", "Ir", "Ir", "Ir", "Ir", "Ir", "Ir", "Ir", "Ir", "Ir", "Ir", "Ir", "Ir", "Ir"], "cell": [[8.154992, 0.0, 0.0], [0.0, 8.154992, 0.0], [0.0, 0.0, 21.099792]], "positions": [[0.659738, 7.604654, 16.365373], [2.038793, 1.603724, 17.051004], [0.680366, 4.00178, 17.505513], [2.038793, 6.190455, 18.236049], [0.687819, 0.269666, 18.939183], [2.038793, 2.577274, 19.525134], [0.6718, 4.829106, 20.137578], [2.038793, 7.04955, 20.819663], [0.686092, 1.205594, 0.350767], [2.038793, 3.46501, 0.978281], [0.678814, 5.70096, 1.629544], [2.038793, 7.966744, 2.23601], [0.682447, 2.086818, 2.897193], [2.038793, 4.303678, 3.565897], [0.679636, 6.635082, 4.150938], [2.038793, 0.663458, 4.736754], [2.038793, 3.401358, 15.259796], [0.711811, 5.602331, 14.661595], [2.038793, 7.925603, 14.095162], [0.696205, 2.020486, 13.374746], [2.038793, 4.262627, 12.743098], [0.668687, 6.54726, 12.166865], [2.038793, 0.631189, 11.499294], [0.680559, 2.895565, 10.844081], [2.038793, 5.204759, 10.234925], [0.676336, 7.449443, 9.576592], [2.038793, 1.556104, 8.962112], [0.678019, 3.834767, 8.341976], [2.038793, 6.097758, 7.681558], [0.682094, 0.15599, 6.985842], [2.038793, 2.515211, 6.460769], [0.681639, 4.690567, 5.826438], [3.417848, 7.604654, 16.365373], [4.703861, 1.656673, 17.146987], [3.397221, 4.00178, 17.505513], [4.769985, 6.195499, 18.212216], [3.389767, 0.269666, 18.939183], [4.746932, 2.576069, 19.572504], [3.405786, 4.829106, 20.137578], [4.758922, 7.056878, 20.819233], [3.391494, 1.205594, 0.350767], [4.754066, 3.460961, 1.003651], [3.398772, 5.70096, 1.629544], [4.756904, 7.969843, 2.233392], [3.39514, 2.086818, 2.897193], [4.757226, 4.304271, 3.57614], [3.397951, 6.635082, 4.150938], [4.757283, 0.663643, 4.736842], [4.680343, 3.263533, 15.260409], [3.365775, 5.602331, 14.661595], [4.739635, 7.959975, 14.080821], [3.381381, 2.020486, 13.374746], [4.767178, 4.299555, 12.759076], [3.408899, 6.54726, 12.166865], [4.758159, 0.644178, 11.509027], [3.397028, 2.895565, 10.844081], [4.761297, 5.21144, 10.2406], [3.40125, 7.449443, 9.576592], [4.759332, 1.550968, 8.943359], [3.399567, 3.834767, 8.341976], [4.755783, 6.092393, 7.682216], [3.395493, 0.15599, 6.985842], [4.758414, 2.521145, 6.454397], [3.395947, 4.690567, 5.826438], [6.116289, 7.87123, 16.365326], [7.528717, 1.656673, 17.146987], [6.116289, 3.906343, 17.58908], [7.462593, 6.195499, 18.212216], [6.116289, 0.293526, 18.956631], [7.485646, 2.576069, 19.572504], [6.116289, 4.824301, 20.148772], [7.473656, 7.056878, 20.819233], [6.116289, 1.212353, 0.360804], [7.478512, 3.460961, 1.003651], [6.116289, 5.700471, 1.628702], [7.475674, 7.969843, 2.233392], [6.116289, 2.086812, 2.90159], [7.475353, 4.304271, 3.57614], [6.116289, 6.635735, 4.152972], [7.475295, 0.663643, 4.736842], [7.552235, 3.263533, 15.260409], [6.116289, 5.562786, 15.172133], [7.492944, 7.959975, 14.080821], [6.116289, 2.028391, 13.418805], [7.4654, 4.299555, 12.759076], [6.116289, 6.548469, 12.180157], [7.474419, 0.644178, 11.509027], [6.116289, 2.903645, 10.883679], [7.471281, 5.21144, 10.2406], [6.116289, 7.462726, 9.563755], [7.473246, 1.550968, 8.943359], [6.116289, 3.830313, 8.354927], [7.476796, 6.092393, 7.682216], [6.116289, 0.154576, 6.993475], [7.474164, 2.521145, 6.454397], [6.116289, 4.692196, 5.831653]]}, "relaxed_by_dft_angstrom": {"symbols": ["Ir", "Ir", "Ir", "Ir", "Ir", "Ir", "Ir", "Ir", "Ir", "Ir", "Ir", "Ir", "Ir", "Ir", "Ir", "Ir", "Ir", "Ir", "Ir", "Ir", "Ir", "Ir", "Ir", "Ir", "Ir", "Ir", "Ir", "Ir", "Ir", "Ir", "Ir", "Ir", "Ir", "Ir", "Ir", "Ir", "Ir", "Ir", "Ir", "Ir", "Ir", "Ir", "Ir", "Ir", "Ir", "Ir", "Ir", "Ir", "Ir", "Ir", "Ir", "Ir", "Ir", "Ir", "Ir", "Ir", "Ir", "Ir", "Ir", "Ir", "Ir", "Ir", "Ir", "Ir", "Ir", "Ir", "Ir", "Ir", "Ir", "Ir", "Ir", "Ir", "Ir", "Ir", "Ir", "Ir", "Ir", "Ir", "Ir", "Ir", "Ir", "Y", "Ir", "Ir", "Ir", "Ir", "Ir", "Ir", "Ir", "Ir", "Ir", "Ir", "Ir", "Ir", "Ir", "Ir"], "cell": [[8.154992, 0.0, 0.0], [0.0, 8.154992, 0.0], [0.0, 0.0, 21.099792]], "positions": [[0.660098, 7.596636, 16.367178], [2.038793, 1.59424, 17.038609], [0.683582, 3.977288, 17.526639], [2.038793, 6.180155, 18.241563], [0.687453, 0.268567, 18.936391], [2.038793, 2.572369, 19.524053], [0.671627, 4.820032, 20.144623], [2.038793, 7.044008, 20.815515], [0.686229, 1.199199, 0.349213], [2.038793, 3.455973, 0.985529], [0.680333, 5.696115, 1.629805], [2.038793, 7.968678, 2.233702], [0.680496, 2.085983, 2.900123], [2.038793, 4.303111, 3.568528], [0.680184, 6.63496, 4.14714], [2.038793, 0.661823, 4.736486], [2.038793, 3.416831, 15.263948], [0.720822, 5.619147, 14.644186], [2.038793, 7.939905, 14.098223], [0.692375, 2.030085, 13.376649], [2.038793, 4.265758, 12.738845], [0.666028, 6.55481, 12.162577], [2.038793, 0.636511, 11.505498], [0.685008, 2.899884, 10.841021], [2.038793, 5.213636, 10.229947], [0.673057, 7.457362, 9.578865], [2.038793, 1.559086, 8.956285], [0.678634, 3.840223, 8.340842], [2.038793, 6.104164, 7.681631], [0.683977, 0.15944, 6.984378], [2.038793, 2.521755, 6.452517], [0.680211, 4.696778, 5.826146], [3.417488, 7.596636, 16.367178], [4.714396, 1.643696, 17.13125], [3.394004, 3.977288, 17.526639], [4.765749, 6.183009, 18.213323], [3.390133, 0.268567, 18.936391], [4.748785, 2.567858, 19.57139], [3.405959, 4.820032, 20.144623], [4.75946, 7.051882, 20.816386], [3.391357, 1.199199, 0.349213], [4.754631, 3.454958, 1.004055], [3.397253, 5.696115, 1.629805], [4.756437, 7.970295, 2.235772], [3.397091, 2.085983, 2.900123], [4.758144, 4.305577, 3.573886], [3.397402, 6.63496, 4.14714], [4.755679, 0.660114, 4.740738], [4.671095, 3.268963, 15.270497], [3.356764, 5.619147, 14.644186], [4.743602, 7.967822, 14.09006], [3.385211, 2.030085, 13.376649], [4.765658, 4.297147, 12.758763], [3.411558, 6.55481, 12.162577], [4.755886, 0.65731, 11.510144], [3.392578, 2.899884, 10.841021], [4.763879, 5.216834, 10.241007], [3.404529, 7.457362, 9.578865], [4.760327, 1.556832, 8.942036], [3.398952, 3.840223, 8.340842], [4.753598, 6.100434, 7.677646], [3.393609, 0.15944, 6.984378], [4.759604, 2.526317, 6.453081], [3.397375, 4.696778, 5.826146], [6.116289, 7.812893, 16.398247], [7.518183, 1.643696, 17.13125], [6.116289, 3.90833, 17.57881], [7.466829, 6.183009, 18.213323], [6.116289, 0.291704, 18.965185], [7.483794, 2.567858, 19.57139], [6.116289, 4.812955, 20.148106], [7.473118, 7.051882, 20.816386], [6.116289, 1.20809, 0.363266], [7.477947, 3.454958, 1.004055], [6.116289, 5.696005, 1.627075], [7.476142, 7.970295, 2.235772], [6.116289, 2.085234, 2.910744], [7.474434, 4.305577, 3.573886], [6.116289, 6.633805, 4.146509], [7.476899, 0.660114, 4.740738], [7.561484, 3.268963, 15.270497], [6.116289, 5.545942, 15.138007], [7.488976, 7.967822, 14.09006], [6.116289, 2.031065, 13.429868], [7.466921, 4.297147, 12.758763], [6.116289, 6.566057, 12.178525], [7.476692, 0.65731, 11.510144], [6.116289, 2.910139, 10.880381], [7.468699, 5.216834, 10.241007], [6.116289, 7.475476, 9.563187], [7.472251, 1.556832, 8.942036], [6.116289, 3.838518, 8.356064], [7.47898, 6.100434, 7.677646], [6.116289, 0.159903, 6.997692], [7.472974, 2.526317, 6.453081], [6.116289, 4.697324, 5.833996]]}}, {"cell": "Σ9(221) tilt boundary with one Y", "site": "in place of one Ir, 0.4 Å from site 4, with like sites only 2.72 Å apart, 11 neighbours at 2.71–3.08 Å and the next at 3.48", "energy_from_the_grain_eV": -0.664, "k_mesh": [4, 4, 2], "energy_eV": -1138978.3657673213, "stress_GPa": [[-0.7868, -0.0, -0.0], [-0.0, -2.7021, 0.031], [-0.0, 0.031, -2.1631]], "total_site_moment_bohr_magnetons": 0.0, "start_made_by": "relaxation in the learned potential PET-OMat", "start_angstrom": {"symbols": ["Ir", "Ir", "Ir", "Ir", "Ir", "Ir", "Ir", "Ir", "Ir", "Ir", "Ir", "Ir", "Ir", "Ir", "Ir", "Ir", "Ir", "Ir", "Ir", "Ir", "Ir", "Ir", "Ir", "Ir", "Ir", "Ir", "Ir", "Ir", "Y", "Ir", "Ir", "Ir", "Ir", "Ir", "Ir", "Ir", "Ir", "Ir", "Ir", "Ir", "Ir", "Ir", "Ir", "Ir", "Ir", "Ir", "Ir", "Ir", "Ir", "Ir", "Ir", "Ir", "Ir", "Ir", "Ir", "Ir", "Ir", "Ir", "Ir", "Ir", "Ir", "Ir", "Ir", "Ir", "Ir", "Ir", "Ir", "Ir", "Ir", "Ir", "Ir", "Ir", "Ir", "Ir", "Ir", "Ir", "Ir", "Ir", "Ir", "Ir", "Ir", "Ir", "Ir", "Ir", "Ir", "Ir", "Ir", "Ir", "Ir", "Ir", "Ir", "Ir", "Ir", "Ir", "Ir", "Ir"], "cell": [[8.154992, 0.0, 0.0], [0.0, 8.154992, 0.0], [0.0, 0.0, 21.099792]], "positions": [[0.681135, 7.557412, 16.396841], [2.038793, 1.582035, 16.999631], [0.680543, 3.924593, 17.56111], [2.038793, 6.147533, 18.245791], [0.680563, 0.264938, 18.905814], [2.038793, 2.531151, 19.511876], [0.679576, 4.782363, 20.144153], [2.038793, 7.039539, 20.794092], [0.681441, 1.173123, 0.336077], [2.038793, 3.420287, 0.974579], [0.68304, 5.686845, 1.591985], [2.038793, 7.943463, 2.244038], [0.680711, 2.054099, 2.891126], [2.038793, 4.292396, 3.50691], [0.679296, 6.602289, 4.145327], [2.038793, 0.627351, 4.779141], [2.038793, 3.478083, 15.29873], [0.679746, 5.656575, 14.699815], [2.038793, 7.992752, 14.13462], [0.682188, 2.057831, 13.461344], [2.038793, 4.323016, 12.803648], [0.683012, 6.59954, 12.17683], [2.038793, 0.690134, 11.545904], [0.679435, 2.94626, 10.905454], [2.038793, 5.240871, 10.254921], [0.677091, 7.477576, 9.612523], [2.038793, 1.571982, 9.000114], [0.67123, 3.844624, 8.371289], [2.038793, 6.185057, 7.317617], [0.611184, 0.31715, 7.073448], [2.038793, 2.509579, 6.522756], [0.636782, 4.503011, 5.70603], [3.39645, 7.557412, 16.396841], [4.757402, 1.579604, 16.999565], [3.397043, 3.924593, 17.56111], [4.756434, 6.146682, 18.243235], [3.397023, 0.264938, 18.905814], [4.756985, 2.531028, 19.513301], [3.39801, 4.782363, 20.144153], [4.757556, 7.038711, 20.787693], [3.396145, 1.173123, 0.336077], [4.755959, 3.417312, 0.974503], [3.394546, 5.686845, 1.591985], [4.755564, 7.944079, 2.227499], [3.396875, 2.054099, 2.891126], [4.783927, 4.314462, 3.488956], [3.39829, 6.602289, 4.145327], [4.754296, 0.649669, 4.746697], [4.760567, 3.477015, 15.30278], [3.39784, 5.656575, 14.699815], [4.755393, 7.992748, 14.143253], [3.395398, 2.057831, 13.461344], [4.75296, 4.336003, 12.795729], [3.394574, 6.59954, 12.17683], [4.764218, 0.69651, 11.568722], [3.398151, 2.94626, 10.905454], [4.737647, 5.245981, 10.258911], [3.400494, 7.477576, 9.612523], [4.776178, 1.574988, 9.025754], [3.406356, 3.844624, 8.371289], [4.794469, 6.088846, 7.727744], [3.466402, 0.31715, 7.073448], [4.811744, 2.506412, 6.51283], [3.440804, 4.503011, 5.70603], [6.116289, 7.555004, 16.396418], [7.475176, 1.579604, 16.999565], [6.116289, 3.924109, 17.562569], [7.476144, 6.146682, 18.243235], [6.116289, 0.263438, 18.90548], [7.475593, 2.531028, 19.513301], [6.116289, 4.782386, 20.144151], [7.475022, 7.038711, 20.787693], [6.116289, 1.172861, 0.333164], [7.476619, 3.417312, 0.974503], [6.116289, 5.695448, 1.592403], [7.477014, 7.944079, 2.227499], [6.116289, 2.057624, 2.887907], [7.448651, 4.314462, 3.488956], [6.116289, 6.621039, 4.148513], [7.478281, 0.649669, 4.746697], [7.472011, 3.477015, 15.30278], [6.116289, 5.655564, 14.691746], [7.477185, 7.992748, 14.143253], [6.116289, 2.05453, 13.445697], [7.479618, 4.336003, 12.795729], [6.116289, 6.599572, 12.183481], [7.46836, 0.69651, 11.568722], [6.116289, 2.959909, 10.925466], [7.494931, 5.245981, 10.258911], [6.116289, 7.488676, 9.599684], [7.456399, 1.574988, 9.025754], [6.116289, 3.8619, 8.402493], [7.438109, 6.088846, 7.727744], [6.116289, 0.133028, 6.98755], [7.420834, 2.506412, 6.51283], [6.116289, 4.665658, 5.824391]]}, "relaxed_by_dft_angstrom": {"symbols": ["Ir", "Ir", "Ir", "Ir", "Ir", "Ir", "Ir", "Ir", "Ir", "Ir", "Ir", "Ir", "Ir", "Ir", "Ir", "Ir", "Ir", "Ir", "Ir", "Ir", "Ir", "Ir", "Ir", "Ir", "Ir", "Ir", "Ir", "Ir", "Y", "Ir", "Ir", "Ir", "Ir", "Ir", "Ir", "Ir", "Ir", "Ir", "Ir", "Ir", "Ir", "Ir", "Ir", "Ir", "Ir", "Ir", "Ir", "Ir", "Ir", "Ir", "Ir", "Ir", "Ir", "Ir", "Ir", "Ir", "Ir", "Ir", "Ir", "Ir", "Ir", "Ir", "Ir", "Ir", "Ir", "Ir", "Ir", "Ir", "Ir", "Ir", "Ir", "Ir", "Ir", "Ir", "Ir", "Ir", "Ir", "Ir", "Ir", "Ir", "Ir", "Ir", "Ir", "Ir", "Ir", "Ir", "Ir", "Ir", "Ir", "Ir", "Ir", "Ir", "Ir", "Ir", "Ir", "Ir"], "cell": [[8.154992, 0.0, 0.0], [0.0, 8.154992, 0.0], [0.0, 0.0, 21.099792]], "positions": [[0.681532, 7.56114, 16.396058], [2.038793, 1.583438, 17.00488], [0.6783, 3.9291, 17.557128], [2.038793, 6.145132, 18.243011], [0.681893, 0.26135, 18.906628], [2.038793, 2.533668, 19.512641], [0.679375, 4.781155, 20.146352], [2.038793, 7.036131, 20.794113], [0.680777, 1.172973, 0.3326], [2.038793, 3.413425, 0.978842], [0.684523, 5.683436, 1.596636], [2.038793, 7.948822, 2.23752], [0.679836, 2.050272, 2.900888], [2.038793, 4.285662, 3.510726], [0.68093, 6.600784, 4.141227], [2.038793, 0.627582, 4.771147], [2.038793, 3.470824, 15.29859], [0.67939, 5.652107, 14.703777], [2.038793, 7.978843, 14.124812], [0.682497, 2.054292, 13.46522], [2.038793, 4.317614, 12.814149], [0.685331, 6.59982, 12.173106], [2.038793, 0.694028, 11.549588], [0.681096, 2.947244, 10.900961], [2.038793, 5.240876, 10.257138], [0.679775, 7.476626, 9.606072], [2.038793, 1.567185, 8.998036], [0.67443, 3.842199, 8.370707], [2.038793, 6.192707, 7.323349], [0.620151, 0.328173, 7.067826], [2.038793, 2.516674, 6.51312], [0.640247, 4.51809, 5.713443], [3.396054, 7.56114, 16.396058], [4.756519, 1.579954, 17.004509], [3.399286, 3.9291, 17.557128], [4.755046, 6.145194, 18.241895], [3.395693, 0.26135, 18.906628], [4.756389, 2.532854, 19.512565], [3.398211, 4.781155, 20.146352], [4.758051, 7.035671, 20.790263], [3.396809, 1.172973, 0.3326], [4.755026, 3.413975, 0.976892], [3.393063, 5.683436, 1.596636], [4.755422, 7.9491, 2.224065], [3.39775, 2.050272, 2.900888], [4.781674, 4.31402, 3.493136], [3.396656, 6.600784, 4.141227], [4.758394, 0.639982, 4.75233], [4.764546, 3.470644, 15.300394], [3.398196, 5.652107, 14.703777], [4.754125, 7.988114, 14.142514], [3.395089, 2.054292, 13.46522], [4.75157, 4.335934, 12.795281], [3.392255, 6.59982, 12.173106], [4.767154, 0.698422, 11.573549], [3.39649, 2.947244, 10.900961], [4.737579, 5.248234, 10.250733], [3.397811, 7.476626, 9.606072], [4.780245, 1.574436, 9.031708], [3.403156, 3.842199, 8.370707], [4.797611, 6.096534, 7.72087], [3.457435, 0.328173, 7.067826], [4.814323, 2.511164, 6.509125], [3.437339, 4.51809, 5.713443], [6.116289, 7.554728, 16.397191], [7.476059, 1.579954, 17.004509], [6.116289, 3.925304, 17.560354], [7.477532, 6.145194, 18.241895], [6.116289, 0.259656, 18.907124], [7.476189, 2.532854, 19.512565], [6.116289, 4.783007, 20.145166], [7.474527, 7.035671, 20.790263], [6.116289, 1.176679, 0.328729], [7.477552, 3.413975, 0.976892], [6.116289, 5.688274, 1.593951], [7.477156, 7.9491, 2.224065], [6.116289, 2.05536, 2.895024], [7.450904, 4.31402, 3.493136], [6.116289, 6.619598, 4.135304], [7.474184, 0.639982, 4.75233], [7.468032, 3.470644, 15.300394], [6.116289, 5.654808, 14.688802], [7.478453, 7.988114, 14.142514], [6.116289, 2.054082, 13.450697], [7.481008, 4.335934, 12.795281], [6.116289, 6.598597, 12.18275], [7.465424, 0.698422, 11.573549], [6.116289, 2.96567, 10.921455], [7.494999, 5.248234, 10.250733], [6.116289, 7.488588, 9.600877], [7.452332, 1.574436, 9.031708], [6.116289, 3.866476, 8.396487], [7.434967, 6.096534, 7.72087], [6.116289, 0.142524, 6.99978], [7.418255, 2.511164, 6.509125], [6.116289, 4.670585, 5.82589]]}}, {"cell": "Σ9(221) tilt boundary with one Y", "site": "in place of one Ir, 0.3 Å from site 3, with like sites only 2.72 Å apart, 13 neighbours at 2.72–3.46 Å and the next at 3.92", "energy_from_the_grain_eV": -0.614, "k_mesh": [4, 4, 2], "energy_eV": -1138978.2895783011, "stress_GPa": [[-0.5631, -0.0, -0.0], [-0.0, -1.1841, 1.0603], [-0.0, 1.0603, -2.9687]], "total_site_moment_bohr_magnetons": 0.0, "start_made_by": "relaxation in the learned potential PET-OMat", "start_angstrom": {"symbols": ["Ir", "Ir", "Ir", "Ir", "Ir", "Ir", "Ir", "Ir", "Ir", "Ir", "Ir", "Ir", "Ir", "Ir", "Ir", "Ir", "Ir", "Ir", "Y", "Ir", "Ir", "Ir", "Ir", "Ir", "Ir", "Ir", "Ir", "Ir", "Ir", "Ir", "Ir", "Ir", "Ir", "Ir", "Ir", "Ir", "Ir", "Ir", "Ir", "Ir", "Ir", "Ir", "Ir", "Ir", "Ir", "Ir", "Ir", "Ir", "Ir", "Ir", "Ir", "Ir", "Ir", "Ir", "Ir", "Ir", "Ir", "Ir", "Ir", "Ir", "Ir", "Ir", "Ir", "Ir", "Ir", "Ir", "Ir", "Ir", "Ir", "Ir", "Ir", "Ir", "Ir", "Ir", "Ir", "Ir", "Ir", "Ir", "Ir", "Ir", "Ir", "Ir", "Ir", "Ir", "Ir", "Ir", "Ir", "Ir", "Ir", "Ir", "Ir", "Ir", "Ir", "Ir", "Ir", "Ir"], "cell": [[8.154992, 0.0, 0.0], [0.0, 8.154992, 0.0], [0.0, 0.0, 21.099792]], "positions": [[0.613658, 7.425367, 16.48317], [2.038793, 1.489868, 17.022444], [0.6869, 3.839118, 17.575184], [2.038793, 6.075628, 18.262378], [0.683838, 0.207937, 18.945182], [2.038793, 2.474414, 19.561076], [0.682421, 4.715482, 20.173165], [2.038793, 6.972069, 20.813458], [0.675985, 1.126434, 0.356613], [2.038793, 3.371662, 1.006936], [0.679404, 5.622093, 1.626568], [2.038793, 7.903295, 2.230315], [0.679867, 2.014473, 2.908842], [2.038793, 4.228056, 3.594074], [0.678932, 6.594642, 4.114436], [2.038793, 0.608133, 4.752447], [2.038793, 3.427754, 15.281567], [0.674187, 5.632833, 14.674823], [2.038793, 8.254418, 14.287062], [0.59316, 2.202011, 13.325262], [2.038793, 4.389329, 12.75808], [0.68544, 6.669972, 12.17305], [2.038793, 0.770081, 11.477957], [0.679927, 3.014216, 10.838615], [2.038793, 5.302042, 10.241464], [0.678743, 7.540159, 9.591326], [2.038793, 1.648812, 8.923539], [0.680111, 3.908592, 8.32658], [2.038793, 6.171699, 7.686424], [0.678672, 0.237569, 7.015043], [2.038793, 2.564919, 6.423392], [0.679892, 4.75013, 5.834313], [3.463928, 7.425367, 16.48317], [4.748129, 1.512457, 16.973361], [3.390686, 3.839118, 17.575184], [4.772134, 6.044575, 18.297387], [3.393748, 0.207937, 18.945182], [4.755301, 2.466498, 19.52151], [3.395165, 4.715482, 20.173165], [4.760421, 6.976778, 20.822579], [3.4016, 1.126434, 0.356613], [4.758768, 3.367569, 1.003512], [3.398182, 5.622093, 1.626568], [4.758153, 7.905802, 2.23332], [3.397719, 2.014473, 2.908842], [4.757789, 4.227389, 3.594397], [3.398654, 6.594642, 4.114436], [4.758963, 0.609037, 4.755053], [4.759755, 3.470612, 15.300466], [3.403398, 5.632833, 14.674823], [4.792397, 8.036443, 14.145687], [3.484426, 2.202011, 13.325262], [4.777282, 4.438104, 12.734562], [3.392146, 6.669972, 12.17305], [4.745569, 0.744783, 11.523406], [3.397659, 3.014216, 10.838615], [4.766945, 5.289534, 10.206652], [3.398843, 7.540159, 9.591326], [4.758255, 1.636548, 8.95235], [3.397475, 3.908592, 8.32658], [4.754949, 6.17235, 7.669386], [3.398914, 0.237569, 7.015043], [4.758134, 2.565974, 6.425958], [3.397694, 4.75013, 5.834313], [6.116289, 7.482625, 16.416777], [7.484449, 1.512457, 16.973361], [6.116289, 3.844779, 17.584488], [7.460444, 6.044575, 18.297387], [6.116289, 0.200212, 18.920754], [7.477277, 2.466498, 19.52151], [6.116289, 4.719118, 20.172252], [7.472157, 6.976778, 20.822579], [6.116289, 1.126185, 0.342463], [7.47381, 3.367569, 1.003512], [6.116289, 5.617549, 1.632288], [7.474424, 7.905802, 2.23332], [6.116289, 2.015772, 2.900509], [7.474789, 4.227389, 3.594397], [6.116289, 6.592377, 4.11879], [7.473615, 0.609037, 4.755053], [7.472823, 3.470612, 15.300466], [6.116289, 5.672819, 14.659298], [7.440181, 8.036443, 14.145687], [6.116289, 2.099563, 13.439214], [7.455296, 4.438104, 12.734562], [6.116289, 6.662035, 12.152452], [7.487009, 0.744783, 11.523406], [6.116289, 2.990424, 10.866611], [7.465633, 5.289534, 10.206652], [6.116289, 7.541623, 9.580386], [7.474322, 1.636548, 8.95235], [6.116289, 3.907905, 8.348084], [7.477629, 6.17235, 7.669386], [6.116289, 0.240741, 7.017589], [7.474444, 2.565974, 6.425958], [6.116289, 4.745681, 5.840085]]}, "relaxed_by_dft_angstrom": {"symbols": ["Ir", "Ir", "Ir", "Ir", "Ir", "Ir", "Ir", "Ir", "Ir", "Ir", "Ir", "Ir", "Ir", "Ir", "Ir", "Ir", "Ir", "Ir", "Y", "Ir", "Ir", "Ir", "Ir", "Ir", "Ir", "Ir", "Ir", "Ir", "Ir", "Ir", "Ir", "Ir", "Ir", "Ir", "Ir", "Ir", "Ir", "Ir", "Ir", "Ir", "Ir", "Ir", "Ir", "Ir", "Ir", "Ir", "Ir", "Ir", "Ir", "Ir", "Ir", "Ir", "Ir", "Ir", "Ir", "Ir", "Ir", "Ir", "Ir", "Ir", "Ir", "Ir", "Ir", "Ir", "Ir", "Ir", "Ir", "Ir", "Ir", "Ir", "Ir", "Ir", "Ir", "Ir", "Ir", "Ir", "Ir", "Ir", "Ir", "Ir", "Ir", "Ir", "Ir", "Ir", "Ir", "Ir", "Ir", "Ir", "Ir", "Ir", "Ir", "Ir", "Ir", "Ir", "Ir", "Ir"], "cell": [[8.154992, 0.0, 0.0], [0.0, 8.154992, 0.0], [0.0, 0.0, 21.099792]], "positions": [[0.626129, 7.428193, 16.478389], [2.038793, 1.489657, 17.034698], [0.689029, 3.837578, 17.570413], [2.038793, 6.063866, 18.257667], [0.681304, 0.197832, 18.938844], [2.038793, 2.473126, 19.561042], [0.679802, 4.709843, 20.173185], [2.038793, 6.966753, 20.811339], [0.677754, 1.123711, 0.354677], [2.038793, 3.369052, 1.00943], [0.678314, 5.617202, 1.625911], [2.038793, 7.898759, 2.225803], [0.68138, 2.006328, 2.91369], [2.038793, 4.219818, 3.59887], [0.678883, 6.590478, 4.110568], [2.038793, 0.598067, 4.755011], [2.038793, 3.425554, 15.274888], [0.676671, 5.628751, 14.686241], [2.038793, 8.264459, 14.290632], [0.592173, 2.202264, 13.336655], [2.038793, 4.401444, 12.755436], [0.687234, 6.674759, 12.176576], [2.038793, 0.773031, 11.47734], [0.683549, 3.017082, 10.840282], [2.038793, 5.305001, 10.240659], [0.677753, 7.544366, 9.591667], [2.038793, 1.654329, 8.916077], [0.679972, 3.91885, 8.326345], [2.038793, 6.180724, 7.684601], [0.678107, 0.249404, 7.019192], [2.038793, 2.575304, 6.417648], [0.679554, 4.761623, 5.836141], [3.451457, 7.428193, 16.478389], [4.751525, 1.508023, 16.981437], [3.388557, 3.837578, 17.570413], [4.775666, 6.041439, 18.287687], [3.396282, 0.197832, 18.938844], [4.754262, 2.460787, 19.523384], [3.397784, 4.709843, 20.173185], [4.760484, 6.969982, 20.822051], [3.399832, 1.123711, 0.354677], [4.757677, 3.362956, 1.004891], [3.399272, 5.617202, 1.625911], [4.759535, 7.900627, 2.229976], [3.396206, 2.006328, 2.91369], [4.75759, 4.219054, 3.599219], [3.398703, 6.590478, 4.110568], [4.761, 0.598979, 4.756127], [4.762536, 3.469122, 15.299394], [3.400915, 5.628751, 14.686241], [4.790067, 8.051791, 14.144593], [3.485413, 2.202264, 13.336655], [4.776622, 4.443157, 12.736996], [3.390352, 6.674759, 12.176576], [4.746423, 0.747674, 11.526575], [3.394037, 3.017082, 10.840282], [4.766879, 5.289728, 10.206828], [3.399833, 7.544366, 9.591667], [4.754202, 1.643964, 8.950704], [3.397614, 3.91885, 8.326345], [4.7557, 6.182258, 7.666271], [3.399479, 0.249404, 7.019192], [4.755266, 2.571906, 6.422303], [3.398032, 4.761623, 5.836141], [6.116289, 7.479865, 16.410951], [7.481053, 1.508023, 16.981437], [6.116289, 3.835082, 17.588963], [7.456912, 6.041439, 18.287687], [6.116289, 0.190023, 18.920286], [7.478316, 2.460787, 19.523384], [6.116289, 4.711341, 20.167889], [7.472094, 6.969982, 20.822051], [6.116289, 1.123441, 0.34407], [7.474901, 3.362956, 1.004891], [6.116289, 5.60926, 1.630821], [7.473043, 7.900627, 2.229976], [6.116289, 2.008852, 2.900381], [7.474988, 4.219054, 3.599219], [6.116289, 6.584732, 4.113149], [7.471578, 0.598979, 4.756127], [7.470042, 3.469122, 15.299394], [6.116289, 5.66448, 14.661661], [7.442511, 8.051791, 14.144593], [6.116289, 2.106726, 13.431221], [7.455956, 4.443157, 12.736996], [6.116289, 6.664957, 12.149871], [7.486155, 0.747674, 11.526575], [6.116289, 2.992021, 10.865831], [7.465699, 5.289728, 10.206828], [6.116289, 7.550385, 9.583602], [7.478376, 1.643964, 8.950704], [6.116289, 3.917068, 8.341706], [7.476878, 6.182258, 7.666271], [6.116289, 0.254101, 7.022068], [7.477312, 2.571906, 6.422303], [6.116289, 4.751847, 5.840129]]}}, {"cell": "clean Σ5(100) twist boundary", "k_mesh": [4, 4, 2], "energy_eV": -1194859.4701847893, "stress_GPa": [[1.1588, 0.0, -0.0], [0.0, 1.1588, -0.0], [-0.0, -0.0, -0.0754]], "total_site_moment_bohr_magnetons": 0.0, "start_made_by": "relaxation in the learned potential PET-OMat", "start_angstrom": {"symbols": ["Ir", "Ir", "Ir", "Ir", "Ir", "Ir", "Ir", "Ir", "Ir", "Ir", "Ir", "Ir", "Ir", "Ir", "Ir", "Ir", "Ir", "Ir", "Ir", "Ir", "Ir", "Ir", "Ir", "Ir", "Ir", "Ir", "Ir", "Ir", "Ir", "Ir", "Ir", "Ir", "Ir", "Ir", "Ir", "Ir", "Ir", "Ir", "Ir", "Ir", "Ir", "Ir", "Ir", "Ir", "Ir", "Ir", "Ir", "Ir", "Ir", "Ir", "Ir", "Ir", "Ir", "Ir", "Ir", "Ir", "Ir", "Ir", "Ir", "Ir", "Ir", "Ir", "Ir", "Ir", "Ir", "Ir", "Ir", "Ir", "Ir", "Ir", "Ir", "Ir", "Ir", "Ir", "Ir", "Ir", "Ir", "Ir", "Ir", "Ir", "Ir", "Ir", "Ir", "Ir", "Ir", "Ir", "Ir", "Ir", "Ir", "Ir", "Ir", "Ir", "Ir", "Ir", "Ir", "Ir", "Ir", "Ir", "Ir", "Ir"], "cell": [[8.154992, -2.718331, 0.0], [2.718331, 8.154992, 0.0], [0.0, 0.0, 19.742347]], "positions": [[7.869283, 2.595822, 15.988412], [2.447901, 2.577723, 15.988412], [2.449311, 5.312743, 15.67118], [10.605713, 5.329432, 15.988412], [7.902661, -0.125328, 15.988412], [9.24627, 3.935602, 17.812352], [3.807344, 3.971553, 17.812352], [6.508831, 1.234114, 17.812352], [1.090146, 1.235247, 17.849702], [9.263113, 1.236379, 17.812352], [10.581943, 5.308382, 0.010557], [7.881611, -0.101558, 0.010557], [7.890333, 2.572052, 0.010557], [2.471671, 2.598773, 0.010557], [2.449311, 5.312743, 0.010557], [1.090146, 1.235247, 1.913758], [9.263113, 1.236379, 1.951109], [9.24627, 3.935602, 1.951109], [3.807344, 3.971553, 1.951109], [6.508831, 1.234114, 1.951109], [2.447901, 2.577723, 3.775049], [2.449311, 5.312743, 4.09228], [5.169051, 2.611102, 3.775049], [7.902661, -0.125328, 3.775049], [7.869283, 2.595822, 3.775049], [8.715669, 2.313693, 13.646222], [2.73003, 3.424109, 13.646222], [10.323584, 4.483046, 13.646222], [7.056275, 0.1568, 13.646222], [1.090146, 1.235247, 13.963454], [2.449311, 5.312743, 11.784931], [4.635667, 3.695446, 11.822282], [6.784939, 2.062438, 11.822282], [8.987006, 0.408056, 11.822282], [8.417947, 4.211709, 11.822282], [7.087378, 0.163186, 9.88173], [1.090146, 1.235247, 9.88173], [8.684567, 2.307308, 9.88173], [2.736415, 3.393007, 9.88173], [10.317198, 4.514148, 9.88173], [8.987006, 0.408056, 7.941179], [2.981285, 1.493379, 7.941179], [2.449311, 5.312743, 7.978529], [4.635667, 3.695446, 7.941179], [6.784939, 2.062438, 7.941179], [2.73003, 3.424109, 6.117239], [10.323584, 4.483046, 6.117239], [7.056275, 0.1568, 6.117239], [1.090146, 1.235247, 5.800007], [8.715669, 2.313693, 6.117239], [2.432621, -0.122508, 15.988412], [7.884562, 5.296053, 15.988412], [5.167641, -0.123918, 15.67118], [5.169051, 2.611102, 15.988412], [5.184331, 5.311333, 15.988412], [3.809609, 1.217271, 17.812352], [6.525674, -1.465108, 17.812352], [3.7905, 6.670776, 17.812352], [6.526807, 3.953578, 17.849702], [6.544783, 6.673041, 17.812352], [5.145281, 2.590051, 0.010557], [5.163281, 5.335103, 0.010557], [2.453672, -0.146278, 0.010557], [7.908332, 5.317104, 0.010557], [5.167641, -0.123918, 0.010557], [6.526807, 3.953578, 1.913758], [6.544783, 6.673041, 1.951109], [3.809609, 1.217271, 1.951109], [6.525674, -1.465108, 1.951109], [3.7905, 6.670776, 1.951109], [7.884562, 5.296053, 3.775049], [5.167641, -0.123918, 4.09228], [10.605713, 5.329432, 3.775049], [5.184331, 5.311333, 3.775049], [2.432621, -0.122508, 3.775049], [3.279008, -0.404637, 13.646222], [8.166691, 6.14244, 13.646222], [4.886923, 1.764716, 13.646222], [4.337945, 5.593462, 13.646222], [6.526807, 3.953578, 13.963454], [5.167641, -0.123918, 11.784931], [7.353997, -1.741215, 11.822282], [4.066608, 7.499099, 11.822282], [6.268675, 5.844717, 11.822282], [2.981285, 1.493379, 11.822282], [4.369047, 5.599847, 9.88173], [6.526807, 3.953578, 9.88173], [3.247905, -0.411023, 9.88173], [8.173077, 6.111337, 9.88173], [4.880537, 1.795818, 9.88173], [6.268675, 5.844717, 7.941179], [8.417947, 4.211709, 7.941179], [5.167641, -0.123918, 7.978529], [7.353997, -1.741215, 7.941179], [4.066608, 7.499099, 7.941179], [8.166691, 6.14244, 6.117239], [4.886923, 1.764716, 6.117239], [4.337945, 5.593462, 6.117239], [6.526807, 3.953578, 5.800007], [3.279008, -0.404637, 6.117239]]}, "relaxed_by_dft_angstrom": {"symbols": ["Ir", "Ir", "Ir", "Ir", "Ir", "Ir", "Ir", "Ir", "Ir", "Ir", "Ir", "Ir", "Ir", "Ir", "Ir", "Ir", "Ir", "Ir", "Ir", "Ir", "Ir", "Ir", "Ir", "Ir", "Ir", "Ir", "Ir", "Ir", "Ir", "Ir", "Ir", "Ir", "Ir", "Ir", "Ir", "Ir", "Ir", "Ir", "Ir", "Ir", "Ir", "Ir", "Ir", "Ir", "Ir", "Ir", "Ir", "Ir", "Ir", "Ir", "Ir", "Ir", "Ir", "Ir", "Ir", "Ir", "Ir", "Ir", "Ir", "Ir", "Ir", "Ir", "Ir", "Ir", "Ir", "Ir", "Ir", "Ir", "Ir", "Ir", "Ir", "Ir", "Ir", "Ir", "Ir", "Ir", "Ir", "Ir", "Ir", "Ir", "Ir", "Ir", "Ir", "Ir", "Ir", "Ir", "Ir", "Ir", "Ir", "Ir", "Ir", "Ir", "Ir", "Ir", "Ir", "Ir", "Ir", "Ir", "Ir", "Ir"], "cell": [[8.154992, -2.718331, 0.0], [2.718331, 8.154992, 0.0], [0.0, 0.0, 19.742347]], "positions": [[7.865153, 2.603709, 15.983726], [2.440014, 2.573593, 15.983726], [2.449311, 5.312743, 15.682297], [10.6136, 5.333562, 15.983726], [7.906791, -0.133215, 15.983726], [9.245065, 3.939714, 17.816156], [3.808549, 3.967441, 17.816156], [6.512943, 1.235319, 17.816156], [1.090145, 1.235247, 17.852716], [9.259001, 1.235174, 17.816156], [10.582597, 5.306765, 0.010557], [7.879994, -0.102212, 0.010557], [7.89195, 2.572706, 0.010557], [2.471017, 2.60039, 0.010557], [2.449311, 5.312743, 0.010557], [1.090145, 1.235247, 1.910745], [9.259001, 1.235174, 1.947305], [9.245065, 3.939714, 1.947305], [3.808549, 3.967441, 1.947305], [6.512943, 1.235319, 1.947305], [2.440014, 2.573593, 3.779735], [2.449311, 5.312743, 4.081163], [5.176938, 2.615231, 3.779735], [7.906791, -0.133215, 3.779735], [7.865153, 2.603709, 3.779735], [8.723705, 2.317525, 13.650908], [2.726198, 3.432145, 13.650908], [10.327416, 4.47501, 13.650908], [7.04824, 0.152968, 13.650908], [1.090145, 1.235247, 13.952337], [2.449311, 5.312743, 11.781919], [4.632236, 3.692879, 11.818478], [6.787506, 2.059006, 11.818478], [8.984439, 0.411487, 11.818478], [8.421378, 4.214276, 11.818478], [7.088279, 0.161693, 9.88173], [1.090145, 1.235247, 9.88173], [8.683665, 2.308801, 9.88173], [2.734922, 3.392105, 9.88173], [10.318692, 4.51505, 9.88173], [8.984439, 0.411487, 7.944983], [2.984717, 1.495946, 7.944983], [2.449311, 5.312743, 7.981542], [4.632236, 3.692879, 7.944983], [6.787506, 2.059006, 7.944983], [2.726198, 3.432145, 6.112553], [10.327416, 4.47501, 6.112553], [7.04824, 0.152968, 6.112553], [1.090145, 1.235247, 5.811124], [8.723705, 2.317525, 6.112553], [2.428492, -0.114621, 15.983726], [7.876675, 5.291924, 15.983726], [5.167641, -0.123918, 15.682297], [5.176938, 2.615231, 15.983726], [5.188461, 5.303446, 15.983726], [3.808404, 1.221383, 17.816156], [6.526879, -1.46922, 17.816156], [3.794613, 6.671981, 17.816156], [6.526807, 3.953578, 17.852716], [6.540671, 6.671836, 17.816156], [5.145935, 2.588434, 0.010557], [5.161664, 5.334449, 0.010557], [2.455289, -0.145625, 0.010557], [7.907679, 5.318721, 0.010557], [5.167641, -0.123918, 0.010557], [6.526807, 3.953578, 1.910745], [6.540671, 6.671836, 1.947305], [3.808404, 1.221383, 1.947305], [6.526879, -1.46922, 1.947305], [3.794613, 6.671981, 1.947305], [7.876675, 5.291924, 3.779735], [5.167641, -0.123918, 4.081163], [10.6136, 5.333562, 3.779735], [5.188461, 5.303446, 3.779735], [2.428492, -0.114621, 3.779735], [3.287043, -0.400805, 13.650908], [8.162859, 6.150475, 13.650908], [4.890755, 1.75668, 13.650908], [4.329909, 5.58963, 13.650908], [6.526807, 3.953578, 13.952337], [5.167641, -0.123918, 11.781919], [7.350566, -1.743783, 11.818478], [4.069175, 7.495668, 11.818478], [6.266108, 5.848149, 11.818478], [2.984717, 1.495946, 11.818478], [4.369949, 5.598354, 9.88173], [6.526807, 3.953578, 9.88173], [3.247004, -0.40953, 9.88173], [8.171584, 6.110436, 9.88173], [4.88203, 1.796719, 9.88173], [6.266108, 5.848149, 7.944983], [8.421378, 4.214276, 7.944983], [5.167641, -0.123918, 7.981542], [7.350566, -1.743783, 7.944983], [4.069175, 7.495668, 7.944983], [8.162859, 6.150475, 6.112553], [4.890755, 1.75668, 6.112553], [4.329909, 5.58963, 6.112553], [6.526807, 3.953578, 5.811124], [3.287043, -0.400805, 6.112553]]}}, {"cell": "Σ5(100) twist boundary with one Y", "site": "in place of one Ir, 0.0 Å from site 2, 12 neighbours at 2.83–2.90 Å and the next at 3.80", "energy_from_the_grain_eV": -1.494, "k_mesh": [4, 4, 2], "energy_eV": -1186772.6176831205, "stress_GPa": [[-0.7426, 0.0, -0.0], [0.0, -0.7426, -0.0], [-0.0, -0.0, -2.2908]], "total_site_moment_bohr_magnetons": 0.0, "start_made_by": "relaxation in the learned potential PET-OMat", "start_angstrom": {"symbols": ["Ir", "Ir", "Ir", "Ir", "Ir", "Ir", "Ir", "Ir", "Ir", "Ir", "Ir", "Ir", "Ir", "Ir", "Ir", "Ir", "Ir", "Ir", "Ir", "Ir", "Ir", "Ir", "Ir", "Ir", "Ir", "Ir", "Ir", "Ir", "Ir", "Ir", "Ir", "Ir", "Ir", "Ir", "Ir", "Ir", "Ir", "Ir", "Ir", "Ir", "Ir", "Ir", "Ir", "Ir", "Ir", "Ir", "Ir", "Ir", "Y", "Ir", "Ir", "Ir", "Ir", "Ir", "Ir", "Ir", "Ir", "Ir", "Ir", "Ir", "Ir", "Ir", "Ir", "Ir", "Ir", "Ir", "Ir", "Ir", "Ir", "Ir", "Ir", "Ir", "Ir", "Ir", "Ir", "Ir", "Ir", "Ir", "Ir", "Ir", "Ir", "Ir", "Ir", "Ir", "Ir", "Ir", "Ir", "Ir", "Ir", "Ir", "Ir", "Ir", "Ir", "Ir", "Ir", "Ir", "Ir", "Ir", "Ir", "Ir"], "cell": [[8.154992, -2.718331, 0.0], [2.718331, 8.154992, 0.0], [0.0, 0.0, 19.742347]], "positions": [[7.866805, 2.607674, 15.986775], [2.440757, 2.573645, 15.985792], [2.450028, 5.316212, 15.690097], [10.614291, 5.340448, 15.985792], [7.910926, -0.12972, 15.985792], [9.24723, 3.944749, 17.812525], [3.807819, 3.969344, 17.812525], [6.515227, 1.23734, 17.812525], [1.090862, 1.238716, 17.85192], [9.260476, 1.237598, 17.813328], [10.584667, 5.313026, 0.007914], [7.883503, -0.100096, 0.007914], [7.896602, 2.579964, -0.004022], [2.470382, 2.601067, 0.007914], [2.450028, 5.316212, -0.002031], [1.090862, 1.238716, 1.933611], [9.257017, 1.245074, 1.935526], [9.218735, 3.921973, 1.908859], [3.836314, 3.99212, 1.908859], [6.49245, 1.265836, 1.908859], [2.461246, 2.620007, 3.727251], [2.450028, 5.316212, 4.097166], [5.175234, 2.621871, 3.774983], [7.864563, -0.109231, 3.727251], [7.862698, 2.604756, 3.774983], [8.724838, 2.316919, 13.663027], [2.728264, 3.437847, 13.662753], [10.326784, 4.476246, 13.662753], [7.046725, 0.157785, 13.662753], [1.090862, 1.238716, 13.954716], [2.450028, 5.316212, 11.798046], [4.631416, 3.698889, 11.837904], [6.785683, 2.060937, 11.837904], [8.986982, 0.415727, 11.835354], [8.423632, 4.215204, 11.837904], [7.097429, 0.166337, 9.902034], [1.090862, 1.238716, 9.893241], [8.681899, 2.338793, 9.919833], [2.736814, 3.387141, 9.902034], [10.318234, 4.526952, 9.902034], [8.981655, 0.434564, 7.995456], [3.005042, 1.502917, 7.995456], [2.450028, 5.316212, 8.004011], [4.6332, 3.704178, 7.968103], [6.780394, 2.062722, 7.968103], [2.781306, 3.496148, 6.112617], [10.273742, 4.417945, 6.112617], [6.988423, 0.210827, 6.112617], [1.090862, 1.238716, 5.82841], [8.699843, 2.27271, 6.121027], [2.425792, -0.111178, 15.985792], [7.876895, 5.296327, 15.986775], [5.168358, -0.120449, 15.690097], [5.178152, 2.617765, 15.986775], [5.188243, 5.306419, 15.986775], [3.808076, 1.224094, 17.813328], [6.528641, -1.464993, 17.813328], [3.794572, 6.676494, 17.813328], [6.527524, 3.957047, 17.841111], [6.539821, 6.676753, 17.812525], [5.150441, 2.587969, -0.004022], [5.158446, 5.334129, -0.004022], [2.453214, -0.140803, 0.007914], [7.904607, 5.326124, -0.004022], [5.168358, -0.120449, -0.002031], [6.527524, 3.957047, 1.903225], [6.562598, 6.648257, 1.908859], [3.815553, 1.227554, 1.935526], [6.521164, -1.468453, 1.935526], [3.798031, 6.669018, 1.935526], [7.879813, 5.292221, 3.774983], [5.168358, -0.120449, 4.097166], [10.593802, 5.294086, 3.727251], [5.19235, 5.309337, 3.774983], [2.472155, -0.131667, 3.727251], [3.289993, -0.398684, 13.662753], [8.16765, 6.15436, 13.663027], [4.887398, 1.759732, 13.663027], [4.33021, 5.597174, 13.663027], [6.527524, 3.957047, 13.964789], [5.168358, -0.120449, 11.798046], [7.350512, -1.738489, 11.835354], [4.068066, 7.498366, 11.835354], [6.269365, 5.853155, 11.837904], [2.986206, 1.49759, 11.835354], [4.373149, 5.5753, 9.919833], [6.527524, 3.957047, 9.911826], [3.239288, -0.407236, 9.902034], [8.145778, 6.111422, 9.919833], [4.90927, 1.802671, 9.919833], [6.274654, 5.85137, 7.968103], [8.421848, 4.209915, 7.968103], [5.168358, -0.120449, 8.004011], [7.331676, -1.743816, 7.995456], [4.073393, 7.479529, 7.995456], [8.211859, 6.129364, 6.121027], [4.843189, 1.784728, 6.121027], [4.355205, 5.641383, 6.121027], [6.527524, 3.957047, 5.809927], [3.348295, -0.451726, 6.112617]]}, "relaxed_by_dft_angstrom": {"symbols": ["Ir", "Ir", "Ir", "Ir", "Ir", "Ir", "Ir", "Ir", "Ir", "Ir", "Ir", "Ir", "Ir", "Ir", "Ir", "Ir", "Ir", "Ir", "Ir", "Ir", "Ir", "Ir", "Ir", "Ir", "Ir", "Ir", "Ir", "Ir", "Ir", "Ir", "Ir", "Ir", "Ir", "Ir", "Ir", "Ir", "Ir", "Ir", "Ir", "Ir", "Ir", "Ir", "Ir", "Ir", "Ir", "Ir", "Ir", "Ir", "Y", "Ir", "Ir", "Ir", "Ir", "Ir", "Ir", "Ir", "Ir", "Ir", "Ir", "Ir", "Ir", "Ir", "Ir", "Ir", "Ir", "Ir", "Ir", "Ir", "Ir", "Ir", "Ir", "Ir", "Ir", "Ir", "Ir", "Ir", "Ir", "Ir", "Ir", "Ir", "Ir", "Ir", "Ir", "Ir", "Ir", "Ir", "Ir", "Ir", "Ir", "Ir", "Ir", "Ir", "Ir", "Ir", "Ir", "Ir", "Ir", "Ir", "Ir", "Ir"], "cell": [[8.154992, -2.718331, 0.0], [2.718331, 8.154992, 0.0], [0.0, 0.0, 19.742347]], "positions": [[7.869341, 2.607524, 15.988931], [2.442148, 2.573605, 15.985037], [2.450028, 5.316212, 15.688418], [10.6129, 5.340488, 15.985037], [7.910965, -0.12833, 15.985037], [9.248084, 3.94454, 17.812601], [3.806964, 3.969553, 17.812601], [6.515018, 1.236486, 17.812601], [1.090863, 1.238716, 17.852087], [9.260375, 1.237014, 17.81412], [10.584803, 5.312699, 0.007935], [7.883177, -0.100232, 0.007935], [7.893664, 2.578491, -0.003312], [2.470245, 2.601394, 0.007935], [2.450028, 5.316212, 0.001011], [1.090863, 1.238716, 1.936989], [9.258612, 1.250555, 1.937967], [9.220103, 3.925726, 1.912224], [3.834945, 3.988367, 1.912224], [6.496204, 1.264468, 1.912224], [2.463541, 2.619046, 3.72235], [2.450028, 5.316212, 4.094449], [5.175581, 2.62147, 3.781035], [7.865524, -0.106937, 3.72235], [7.863101, 2.605103, 3.781035], [8.725063, 2.319609, 13.662991], [2.727724, 3.437237, 13.660767], [10.327324, 4.476856, 13.660767], [7.047333, 0.157246, 13.660767], [1.090863, 1.238716, 13.958698], [2.450028, 5.316212, 11.794589], [4.63338, 3.696274, 11.838308], [6.788297, 2.062903, 11.838308], [8.986346, 0.416383, 11.834613], [8.421668, 4.217819, 11.838308], [7.095252, 0.167695, 9.900902], [1.090863, 1.238716, 9.900074], [8.682165, 2.339902, 9.917841], [2.738173, 3.389319, 9.900902], [10.316875, 4.524774, 9.900902], [8.986389, 0.429329, 7.995309], [2.999807, 1.498182, 7.995309], [2.450028, 5.316212, 7.9968], [4.628997, 3.707135, 7.963906], [6.777436, 2.05852, 7.963906], [2.776738, 3.49458, 6.108147], [10.27831, 4.419513, 6.108147], [6.989991, 0.206261, 6.108147], [1.090863, 1.238716, 5.830473], [8.693995, 2.265569, 6.12519], [2.425752, -0.112569, 15.985037], [7.877047, 5.298863, 15.988931], [5.168359, -0.12045, 15.688418], [5.178001, 2.61523, 15.988931], [5.185707, 5.306569, 15.988931], [3.807492, 1.224195, 17.81412], [6.529225, -1.465094, 17.81412], [3.794673, 6.677079, 17.81412], [6.527524, 3.957046, 17.840619], [6.54003, 6.677607, 17.812601], [5.148968, 2.590907, -0.003312], [5.161384, 5.335602, -0.003312], [2.45354, -0.140667, 0.007935], [7.90608, 5.323186, -0.003312], [5.168359, -0.12045, 0.001011], [6.527524, 3.957046, 1.902844], [6.558844, 6.649625, 1.912224], [3.821032, 1.225959, 1.937967], [6.515685, -1.466858, 1.937967], [3.796436, 6.663538, 1.937967], [7.879467, 5.292623, 3.781035], [5.168359, -0.12045, 4.094449], [10.591507, 5.295047, 3.72235], [5.191947, 5.30899, 3.781035], [2.471193, -0.133962, 3.72235], [3.289384, -0.398145, 13.660767], [8.164961, 6.154585, 13.662991], [4.890087, 1.759508, 13.662991], [4.329985, 5.594484, 13.662991], [6.527524, 3.957046, 13.967968], [5.168359, -0.12045, 11.794589], [7.349857, -1.739124, 11.834613], [4.068702, 7.49771, 11.834613], [6.266751, 5.85119, 11.838308], [2.98686, 1.498225, 11.834613], [4.372883, 5.574191, 9.917841], [6.527524, 3.957046, 9.910076], [3.241465, -0.408594, 9.900902], [8.144668, 6.111688, 9.917841], [4.91038, 1.802405, 9.917841], [6.277612, 5.855573, 7.963906], [8.426051, 4.206958, 7.963906], [5.168359, -0.12045, 7.9968], [7.33691, -1.739081, 7.995309], [4.068659, 7.484764, 7.995309], [8.219002, 6.123517, 6.12519], [4.836046, 1.790576, 6.12519], [4.361054, 5.648524, 6.12519], [6.527524, 3.957046, 5.817702], [3.346726, -0.44716, 6.108147]]}}], "run_times": ["r²SCAN equation of state in the DFT code (1 atoms): 7 s on 16 vCPUs (AMD EPYC).", "vibrations with the learned potential PET-OMat (108 atoms): 88 s on 16 vCPUs (AMD EPYC).", "search for sites, and vibrations, with the learned potential PET-OMat, 4 runs (88 to 108 atoms): 112 to 228 s each on 16 vCPUs (AMD EPYC).", "r²SCAN relaxation, 11 runs (88 to 108 atoms): 32 to 426 s each on 16 vCPUs (AMD EPYC, Intel Xeon).", "search for the boundary's structure with the learned potential PET-OMat, 3 runs (88 to 100 atoms): 63 to 69 s each on 16 vCPUs (AMD EPYC)."]}